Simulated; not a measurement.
{"material": "Rh in Al at 900 K", "family": "solutes at the grain boundaries of a chip's metals", "design": {"metal": "Al", "solute": "Rh", "kelvin": 900}, "subject": "A solute's segregation to high-angle grain boundaries of a metal", "method": "The DFT code: r²SCAN with PAW at 420 eV and Gaussian smearing of 0.2 eV, extrapolated to none, with spin where the host is Ni, and a starting spin on solutes that may keep one. One solute lies in a cube of 108 atoms, or at one of three high-angle boundaries in a periodic bicrystal of 88 to 100. The learned potential PET-OMat (or PET-MAD, for O and F in Ni) picks up to four sites at each, and DFT relaxes them. The boundaries' widths, the harmonic vibrations and the thermal expansion come from such a potential. White and Coghlan's isotherm combines the sites. Each energy is corrected, from DFT's stress, for the strain that the cell would release if the grain could swell or the boundary widen. The boundary's stiffness is the potential's.", "check_against_measurements": {"summary": "Fourteen pairs, eleven in Cu or Ni and one each in Al, Pt and Nb, were compared with tracer diffusion, Auger spectra, microanalysis and boundary energies (among them Divinski and co-workers' on Ag, Bi, Ge and Ni in Cu), whose methods can differ by 0.3 eV, and by 0.9 for Fe in Cu. The change between two solutes, which was tested only in Cu and Ni, was 0.28 eV off, against 0.46 for predicting no change (in Cu alone, 0.27 against 0.34), with 17 of 18 large changes in the right direction, and our values were on average 0.2 eV too strong, and up to 0.5, or 0.7 for Co in Nb, a metal that isn't offered because one of our boundaries in it is unsound. The measured values were about 0.6 of ours, so the error grows with the strength, and none stronger than −1.1 eV was checked outside Fe. In Fe, which isn't offered, ten pairs did worse than predicting no change (0.55 against 0.35). Six more pairs, whose measurements are probably only bounds, came out 0.2 to 0.7 eV stronger than those, and nothing checks a solute in Ag, the deepest site or the added volume. The clean boundaries' energies, which the reports print, failed a check against hot metals (0.92 J/m² in Cu, against 0.63).", "properties": {"free energy of segregation to the boundaries": {"bar": "missed, with an error in a change of 0.28 eV on the fourteen pairs that we picked after seeing the measurements and before calculating, which is just at the bar and beats the 0.46 of predicting no change, and of 0.47 eV, with 12 of 18 large changes in the right direction, under the rules as first written, where predicting no change gives 0.39", "least_change_taken_as_resolved": "0.55 eV"}}, "failed": {"a clean boundary's energy": "an error in a change of 0.60 in the logarithm, against a bar of 0.30 and 0.50 for predicting no change"}}, "limits": "Three ordered boundaries stand for a polycrystal's. The sites fill independently, so solutes neither attract nor repel one another, beyond their own images 7 to 10 Å away. Whether the solute would dissolve or precipitate isn't tested. A site is set aside if the boundary rebuilds around it and stays so without the solute. In the small cell one grain can slide about 1 Å towards a solute. Such sites are kept, and their number is rough. A solute with no preference comes out near −0.05 eV, since the sites that are counted can make several monolayers. A solute with spin starts from one state in each cell, and no lower one is sought. In test cells of non-magnetic metals, of which only Cu's had a grain boundary, other starts lowered none by more than 0.13 eV, except Co in Au (0.7 eV).", "values": [{"property": "volume that one dissolved atom adds", "value": -6.875, "unit": "Å³"}, {"property": "free energy of segregation to the boundaries", "value": -0.509, "unit": "eV"}, {"property": "segregation energy at the deepest site that was calculated", "value": -0.704, "unit": "eV"}], "free_energy_of_segregation_eV_by_kelvin": {"400": -0.454, "500": -0.467, "600": -0.479, "700": -0.49, "800": -0.499, "900": -0.509}, "report": "Al is fcc here, with a = 3.993 Å and a bulk modulus of 92 GPa.\nIn the grain, Rh (in place of one Al, 12 neighbours at 2.76 Å and the next at 4.01) changes the volume by -6.87 Å³, or -43% of one Al atom's. The learned potential PET-OMat relaxed that cell, and r²SCAN relaxed it further.\nThe energy to move one Rh from the grain to each site, without vibrations, so that a negative one attracts it. The learned potential PET-OMat picked and first relaxed these sites, and r²SCAN in the DFT code relaxed them further wherever its forces asked for that. A site's number names a place in that clean boundary, and is the same for every solute in this metal. Its count can take in other sites that are nearly alike.\n  Σ5(210) tilt, clean 0.66 J/m² at 0 K:\n    -0.70 eV, counted as 5.6 sites/nm² (interstitial, 11 neighbours at 2.46–3.34 Å and the next at 4.05)\n    -0.44 eV, counted as 5.6 sites/nm² (in place of one Al, 0.5 Å from site 1, with like sites only 2.54 Å apart, 9 neighbours at 2.48–2.64 Å and the next at 3.64)\n    -0.44 eV, counted as 5.6 sites/nm² (in place of one Al, 0.5 Å from site 1, with like sites only 2.54 Å apart, 9 neighbours at 2.48–2.63 Å and the next at 3.65)\n  Σ9(221) tilt, clean 0.61 J/m² at 0 K:\n    -0.34 eV, counted as 8.4 sites/nm² (in place of one Al, with the grains slid, 10 neighbours at 2.52–2.76 Å and the next at 3.92)\n    -0.07 eV, counted as 7.0 sites/nm² (interstitial, with like sites only 2.82 Å apart, 9 neighbours at 2.42–2.79 Å and the next at 3.68)\n    -0.05 eV, counted as 3.5 sites/nm² (interstitial, with like sites only 2.82 Å apart, 10 neighbours at 2.42–2.95 Å and the next at 3.93)\n  Σ5(100) twist, clean 0.49 J/m² at 0 K:\n    -0.37 eV, counted as 20.1 sites/nm² (in place of one Al, 0.5 Å from site 1, with like sites only 2.62 Å apart, 9 neighbours at 2.53–2.64 Å and the next at 3.62)\n    -0.09 eV, counted as 20.1 sites/nm² (in place of one Al, 0.1 Å from site 3, with like sites only 2.79 Å apart, 12 neighbours at 2.63–2.88 Å and the next at 4.01)\n    +0.06 eV, counted as 10.0 sites/nm² (interstitial, with like sites only 2.73 Å apart, 9 neighbours at 2.39–2.73 Å and the next at 3.44)\nTo the three boundaries together, at 900 K and a quarter of a monolayer, the free energy of segregation is -0.51 eV. It would be -0.45 without the vibrations and thermal expansion, which are the learned potential's, on the structures that it relaxed.", "cells": [{"cell": "clean grain", "dft_version": "0.2.0", "k_mesh": [8, 8, 8], "energy_eV": -58364.29508489518, "stress_GPa": [[-0.036, 0.0, -0.0], [0.0, -0.036, 0.0], [-0.0, 0.0, -0.036]], "total_site_moment_bohr_magnetons": 0.0, "start_made_by": "the ideal lattice", "start_angstrom": {"symbols": ["Al", "Al", "Al", "Al", "Al", "Al", "Al", "Al", "Al", "Al", "Al", "Al", "Al", "Al", "Al", "Al", "Al", "Al", "Al", "Al", "Al", "Al", "Al", "Al", "Al", "Al", "Al", "Al", "Al", "Al", "Al", "Al", "Al", "Al", "Al", "Al", "Al", "Al", "Al", "Al", "Al", "Al", "Al", "Al", "Al", "Al", "Al", "Al", "Al", "Al", "Al", "Al", "Al", "Al", "Al", "Al", "Al", "Al", "Al", "Al", "Al", "Al", "Al", "Al", "Al", "Al", "Al", "Al", "Al", "Al", "Al", "Al", "Al", "Al", "Al", "Al", "Al", "Al", "Al", "Al", "Al", "Al", "Al", "Al", "Al", "Al", "Al", "Al", "Al", "Al", "Al", "Al", "Al", "Al", "Al", "Al", "Al", "Al", "Al", "Al", "Al", "Al", "Al", "Al", "Al", "Al", "Al", "Al"], "cell": [[11.9796, 0.0, 0.0], [0.0, 11.9796, 0.0], [0.0, 0.0, 11.9796]], "positions": [[0.0, 0.0, 0.0], [0.0, 1.9966, 1.9966], [1.9966, 0.0, 1.9966], [1.9966, 1.9966, 0.0], [0.0, 0.0, 3.9932], [0.0, 1.9966, 5.9898], [1.9966, 0.0, 5.9898], [1.9966, 1.9966, 3.9932], [0.0, 0.0, 7.9864], [0.0, 1.9966, 9.983], [1.9966, 0.0, 9.983], [1.9966, 1.9966, 7.9864], [0.0, 3.9932, 0.0], [0.0, 5.9898, 1.9966], [1.9966, 3.9932, 1.9966], [1.9966, 5.9898, 0.0], [0.0, 3.9932, 3.9932], [0.0, 5.9898, 5.9898], [1.9966, 3.9932, 5.9898], [1.9966, 5.9898, 3.9932], [0.0, 3.9932, 7.9864], [0.0, 5.9898, 9.983], [1.9966, 3.9932, 9.983], [1.9966, 5.9898, 7.9864], [0.0, 7.9864, 0.0], [0.0, 9.983, 1.9966], [1.9966, 7.9864, 1.9966], [1.9966, 9.983, 0.0], [0.0, 7.9864, 3.9932], [0.0, 9.983, 5.9898], [1.9966, 7.9864, 5.9898], [1.9966, 9.983, 3.9932], [0.0, 7.9864, 7.9864], [0.0, 9.983, 9.983], [1.9966, 7.9864, 9.983], [1.9966, 9.983, 7.9864], [3.9932, 0.0, 0.0], [3.9932, 1.9966, 1.9966], [5.9898, 0.0, 1.9966], [5.9898, 1.9966, 0.0], [3.9932, 0.0, 3.9932], [3.9932, 1.9966, 5.9898], [5.9898, 0.0, 5.9898], [5.9898, 1.9966, 3.9932], [3.9932, 0.0, 7.9864], [3.9932, 1.9966, 9.983], [5.9898, 0.0, 9.983], [5.9898, 1.9966, 7.9864], [3.9932, 3.9932, 0.0], [3.9932, 5.9898, 1.9966], [5.9898, 3.9932, 1.9966], [5.9898, 5.9898, 0.0], [3.9932, 3.9932, 3.9932], [3.9932, 5.9898, 5.9898], [5.9898, 3.9932, 5.9898], [5.9898, 5.9898, 3.9932], [3.9932, 3.9932, 7.9864], [3.9932, 5.9898, 9.983], [5.9898, 3.9932, 9.983], [5.9898, 5.9898, 7.9864], [3.9932, 7.9864, 0.0], [3.9932, 9.983, 1.9966], [5.9898, 7.9864, 1.9966], [5.9898, 9.983, 0.0], [3.9932, 7.9864, 3.9932], [3.9932, 9.983, 5.9898], [5.9898, 7.9864, 5.9898], [5.9898, 9.983, 3.9932], [3.9932, 7.9864, 7.9864], [3.9932, 9.983, 9.983], [5.9898, 7.9864, 9.983], [5.9898, 9.983, 7.9864], [7.9864, 0.0, 0.0], [7.9864, 1.9966, 1.9966], [9.983, 0.0, 1.9966], [9.983, 1.9966, 0.0], [7.9864, 0.0, 3.9932], [7.9864, 1.9966, 5.9898], [9.983, 0.0, 5.9898], [9.983, 1.9966, 3.9932], [7.9864, 0.0, 7.9864], [7.9864, 1.9966, 9.983], [9.983, 0.0, 9.983], [9.983, 1.9966, 7.9864], [7.9864, 3.9932, 0.0], [7.9864, 5.9898, 1.9966], [9.983, 3.9932, 1.9966], [9.983, 5.9898, 0.0], [7.9864, 3.9932, 3.9932], [7.9864, 5.9898, 5.9898], [9.983, 3.9932, 5.9898], [9.983, 5.9898, 3.9932], [7.9864, 3.9932, 7.9864], [7.9864, 5.9898, 9.983], [9.983, 3.9932, 9.983], [9.983, 5.9898, 7.9864], [7.9864, 7.9864, 0.0], [7.9864, 9.983, 1.9966], [9.983, 7.9864, 1.9966], [9.983, 9.983, 0.0], [7.9864, 7.9864, 3.9932], [7.9864, 9.983, 5.9898], [9.983, 7.9864, 5.9898], [9.983, 9.983, 3.9932], [7.9864, 7.9864, 7.9864], [7.9864, 9.983, 9.983], [9.983, 7.9864, 9.983], [9.983, 9.983, 7.9864]]}, "relaxed_by_dft_angstrom": {"symbols": ["Al", "Al", "Al", "Al", "Al", "Al", "Al", "Al", "Al", "Al", "Al", "Al", "Al", "Al", "Al", "Al", "Al", "Al", "Al", "Al", "Al", "Al", "Al", "Al", "Al", "Al", "Al", "Al", "Al", "Al", "Al", "Al", "Al", "Al", "Al", "Al", "Al", "Al", "Al", "Al", "Al", "Al", "Al", "Al", "Al", "Al", "Al", "Al", "Al", "Al", "Al", "Al", "Al", "Al", "Al", "Al", "Al", "Al", "Al", "Al", "Al", "Al", "Al", "Al", "Al", "Al", "Al", "Al", "Al", "Al", "Al", "Al", "Al", "Al", "Al", "Al", "Al", "Al", "Al", "Al", "Al", "Al", "Al", "Al", "Al", "Al", "Al", "Al", "Al", "Al", "Al", "Al", "Al", "Al", "Al", "Al", "Al", "Al", "Al", "Al", "Al", "Al", "Al", "Al", "Al", "Al", "Al", "Al"], "cell": [[11.9796, 0.0, 0.0], [0.0, 11.9796, 0.0], [0.0, 0.0, 11.9796]], "positions": [[0.0, 0.0, -0.0], [0.0, 1.9966, 1.9966], [1.9966, 0.0, 1.9966], [1.9966, 1.9966, -0.0], [0.0, 0.0, 3.9932], [0.0, 1.9966, 5.9898], [1.9966, 0.0, 5.9898], [1.9966, 1.9966, 3.9932], [0.0, 0.0, 7.9864], [0.0, 1.9966, 9.983], [1.9966, 0.0, 9.983], [1.9966, 1.9966, 7.9864], [0.0, 3.9932, -0.0], [0.0, 5.9898, 1.9966], [1.9966, 3.9932, 1.9966], [1.9966, 5.9898, -0.0], [0.0, 3.9932, 3.9932], [0.0, 5.9898, 5.9898], [1.9966, 3.9932, 5.9898], [1.9966, 5.9898, 3.9932], [0.0, 3.9932, 7.9864], [0.0, 5.9898, 9.983], [1.9966, 3.9932, 9.983], [1.9966, 5.9898, 7.9864], [0.0, 7.9864, -0.0], [0.0, 9.983, 1.9966], [1.9966, 7.9864, 1.9966], [1.9966, 9.983, -0.0], [0.0, 7.9864, 3.9932], [0.0, 9.983, 5.9898], [1.9966, 7.9864, 5.9898], [1.9966, 9.983, 3.9932], [0.0, 7.9864, 7.9864], [0.0, 9.983, 9.983], [1.9966, 7.9864, 9.983], [1.9966, 9.983, 7.9864], [3.9932, 0.0, -0.0], [3.9932, 1.9966, 1.9966], [5.9898, 0.0, 1.9966], [5.9898, 1.9966, -0.0], [3.9932, 0.0, 3.9932], [3.9932, 1.9966, 5.9898], [5.9898, 0.0, 5.9898], [5.9898, 1.9966, 3.9932], [3.9932, 0.0, 7.9864], [3.9932, 1.9966, 9.983], [5.9898, 0.0, 9.983], [5.9898, 1.9966, 7.9864], [3.9932, 3.9932, -0.0], [3.9932, 5.9898, 1.9966], [5.9898, 3.9932, 1.9966], [5.9898, 5.9898, -0.0], [3.9932, 3.9932, 3.9932], [3.9932, 5.9898, 5.9898], [5.9898, 3.9932, 5.9898], [5.9898, 5.9898, 3.9932], [3.9932, 3.9932, 7.9864], [3.9932, 5.9898, 9.983], [5.9898, 3.9932, 9.983], [5.9898, 5.9898, 7.9864], [3.9932, 7.9864, -0.0], [3.9932, 9.983, 1.9966], [5.9898, 7.9864, 1.9966], [5.9898, 9.983, -0.0], [3.9932, 7.9864, 3.9932], [3.9932, 9.983, 5.9898], [5.9898, 7.9864, 5.9898], [5.9898, 9.983, 3.9932], [3.9932, 7.9864, 7.9864], [3.9932, 9.983, 9.983], [5.9898, 7.9864, 9.983], [5.9898, 9.983, 7.9864], [7.9864, 0.0, -0.0], [7.9864, 1.9966, 1.9966], [9.983, 0.0, 1.9966], [9.983, 1.9966, -0.0], [7.9864, 0.0, 3.9932], [7.9864, 1.9966, 5.9898], [9.983, 0.0, 5.9898], [9.983, 1.9966, 3.9932], [7.9864, 0.0, 7.9864], [7.9864, 1.9966, 9.983], [9.983, 0.0, 9.983], [9.983, 1.9966, 7.9864], [7.9864, 3.9932, -0.0], [7.9864, 5.9898, 1.9966], [9.983, 3.9932, 1.9966], [9.983, 5.9898, -0.0], [7.9864, 3.9932, 3.9932], [7.9864, 5.9898, 5.9898], [9.983, 3.9932, 5.9898], [9.983, 5.9898, 3.9932], [7.9864, 3.9932, 7.9864], [7.9864, 5.9898, 9.983], [9.983, 3.9932, 9.983], [9.983, 5.9898, 7.9864], [7.9864, 7.9864, -0.0], [7.9864, 9.983, 1.9966], [9.983, 7.9864, 1.9966], [9.983, 9.983, -0.0], [7.9864, 7.9864, 3.9932], [7.9864, 9.983, 5.9898], [9.983, 7.9864, 5.9898], [9.983, 9.983, 3.9932], [7.9864, 7.9864, 7.9864], [7.9864, 9.983, 9.983], [9.983, 7.9864, 9.983], [9.983, 9.983, 7.9864]]}}, {"cell": "grain with one Rh", "site": "in place of one Al, 12 neighbours at 2.76 Å and the next at 4.01", "energy_from_the_grain_eV": 0.0, "k_mesh": [8, 8, 8], "energy_eV": -64241.3248399498, "stress_GPa": [[0.3311, 0.0, -0.0], [0.0, 0.3311, -0.0], [-0.0, -0.0, 0.3311]], "total_site_moment_bohr_magnetons": 0.0, "start_made_by": "relaxation in the learned potential PET-OMat", "start_angstrom": {"symbols": ["Rh", "Al", "Al", "Al", "Al", "Al", "Al", "Al", "Al", "Al", "Al", "Al", "Al", "Al", "Al", "Al", "Al", "Al", "Al", "Al", "Al", "Al", "Al", "Al", "Al", "Al", "Al", "Al", "Al", "Al", "Al", "Al", "Al", "Al", "Al", "Al", "Al", "Al", "Al", "Al", "Al", "Al", "Al", "Al", "Al", "Al", "Al", "Al", "Al", "Al", "Al", "Al", "Al", "Al", "Al", "Al", "Al", "Al", "Al", "Al", "Al", "Al", "Al", "Al", "Al", "Al", "Al", "Al", "Al", "Al", "Al", "Al", "Al", "Al", "Al", "Al", "Al", "Al", "Al", "Al", "Al", "Al", "Al", "Al", "Al", "Al", "Al", "Al", "Al", "Al", "Al", "Al", "Al", "Al", "Al", "Al", "Al", "Al", "Al", "Al", "Al", "Al", "Al", "Al", "Al", "Al", "Al", "Al"], "cell": [[11.9796, 0.0, 0.0], [0.0, 11.9796, 0.0], [0.0, 0.0, 11.9796]], "positions": [[0.001141, 0.002503, 0.005775], [0.001141, 1.960339, 1.963611], [1.958977, 0.002503, 1.963611], [1.958977, 1.960339, 0.005775], [0.001141, 0.002503, 4.023345], [0.001141, 2.007829, 5.995575], [2.006467, 0.002503, 5.995575], [1.982263, 1.983624, 3.977912], [0.001141, 0.002503, 7.967805], [0.001141, 1.960339, 10.027539], [1.958977, 0.002503, 10.027539], [1.982263, 1.983624, 8.013238], [0.001141, 4.020073, 0.005775], [0.001141, 5.992303, 2.011101], [1.982263, 3.97464, 1.986896], [2.006467, 5.992303, 0.005775], [0.001141, 3.99381, 3.997082], [0.001141, 5.992303, 5.995575], [2.001865, 3.9935, 5.995575], [2.001865, 5.992303, 3.996772], [0.001141, 3.99381, 7.994068], [0.001141, 5.992303, 9.980049], [1.982263, 3.97464, 10.004254], [2.001865, 5.992303, 7.994378], [0.001141, 7.964533, 0.005775], [0.001141, 10.024267, 1.963611], [1.982263, 8.009966, 1.986896], [1.958977, 10.024267, 0.005775], [0.001141, 7.990796, 3.997082], [0.001141, 9.976777, 5.995575], [2.001865, 7.991106, 5.995575], [1.982263, 10.000982, 3.977912], [0.001141, 7.990796, 7.994068], [0.001141, 10.024267, 10.027539], [1.982263, 8.009966, 10.004254], [1.982263, 10.000982, 8.013238], [4.018711, 0.002503, 0.005775], [3.973278, 1.983624, 1.986896], [5.990941, 0.002503, 2.011101], [5.990941, 2.007829, 0.005775], [3.992449, 0.002503, 3.997082], [3.992138, 2.003226, 5.995575], [5.990941, 0.002503, 5.995575], [5.990941, 2.003226, 3.996772], [3.992449, 0.002503, 7.994068], [3.973278, 1.983624, 10.004254], [5.990941, 0.002503, 9.980049], [5.990941, 2.003226, 7.994378], [3.992449, 3.99381, 0.005775], [3.992138, 5.992303, 2.006498], [5.990941, 3.9935, 2.006498], [5.990941, 5.992303, 0.005775], [3.984937, 3.986299, 3.989571], [3.998313, 5.992303, 5.995575], [5.990941, 3.999675, 5.995575], [5.990941, 5.992303, 4.002947], [3.984937, 3.986299, 8.001579], [3.992138, 5.992303, 9.984652], [5.990941, 3.9935, 9.984652], [5.990941, 5.992303, 7.988203], [3.992449, 7.990796, 0.005775], [3.973278, 10.000982, 1.986896], [5.990941, 7.991106, 2.006498], [5.990941, 9.976777, 0.005775], [3.984937, 7.998307, 3.989571], [3.992138, 9.98138, 5.995575], [5.990941, 7.984931, 5.995575], [5.990941, 9.98138, 3.996772], [3.984937, 7.998307, 8.001579], [3.973278, 10.000982, 10.004254], [5.990941, 7.991106, 9.984652], [5.990941, 9.98138, 7.994378], [7.963172, 0.002503, 0.005775], [8.008605, 1.983624, 1.986896], [10.022905, 0.002503, 1.963611], [10.022905, 1.960339, 0.005775], [7.989434, 0.002503, 3.997082], [7.989745, 2.003226, 5.995575], [9.975416, 0.002503, 5.995575], [9.99962, 1.983624, 3.977912], [7.989434, 0.002503, 7.994068], [8.008605, 1.983624, 10.004254], [10.022905, 0.002503, 10.027539], [9.99962, 1.983624, 8.013238], [7.989434, 3.99381, 0.005775], [7.989745, 5.992303, 2.006498], [9.99962, 3.97464, 1.986896], [9.975416, 5.992303, 0.005775], [7.996946, 3.986299, 3.989571], [7.98357, 5.992303, 5.995575], [9.980018, 3.9935, 5.995575], [9.980018, 5.992303, 3.996772], [7.996946, 3.986299, 8.001579], [7.989745, 5.992303, 9.984652], [9.99962, 3.97464, 10.004254], [9.980018, 5.992303, 7.994378], [7.989434, 7.990796, 0.005775], [8.008605, 10.000982, 1.986896], [9.99962, 8.009966, 1.986896], [10.022905, 10.024267, 0.005775], [7.996946, 7.998307, 3.989571], [7.989745, 9.98138, 5.995575], [9.980018, 7.991106, 5.995575], [9.99962, 10.000982, 3.977912], [7.996946, 7.998307, 8.001579], [8.008605, 10.000982, 10.004254], [9.99962, 8.009966, 10.004254], [9.99962, 10.000982, 8.013238]]}, "relaxed_by_dft_angstrom": {"symbols": ["Rh", "Al", "Al", "Al", "Al", "Al", "Al", "Al", "Al", "Al", "Al", "Al", "Al", "Al", "Al", "Al", "Al", "Al", "Al", "Al", "Al", "Al", "Al", "Al", "Al", "Al", "Al", "Al", "Al", "Al", "Al", "Al", "Al", "Al", "Al", "Al", "Al", "Al", "Al", "Al", "Al", "Al", "Al", "Al", "Al", "Al", "Al", "Al", "Al", "Al", "Al", "Al", "Al", "Al", "Al", "Al", "Al", "Al", "Al", "Al", "Al", "Al", "Al", "Al", "Al", "Al", "Al", "Al", "Al", "Al", "Al", "Al", "Al", "Al", "Al", "Al", "Al", "Al", "Al", "Al", "Al", "Al", "Al", "Al", "Al", "Al", "Al", "Al", "Al", "Al", "Al", "Al", "Al", "Al", "Al", "Al", "Al", "Al", "Al", "Al", "Al", "Al", "Al", "Al", "Al", "Al", "Al", "Al"], "cell": [[11.9796, 0.0, 0.0], [0.0, 11.9796, 0.0], [0.0, 0.0, 11.9796]], "positions": [[0.001141, 0.002503, 0.005775], [0.001141, 1.956489, 1.959761], [1.955128, 0.002503, 1.959761], [1.955128, 1.956489, 0.005775], [0.001141, 0.002503, 4.02056], [0.001141, 2.002262, 5.995575], [2.0009, 0.002503, 5.995575], [1.986108, 1.987469, 3.982156], [0.001141, 0.002503, 7.97059], [0.001141, 1.956489, 10.031389], [1.955128, 0.002503, 10.031389], [1.986108, 1.987469, 8.008994], [0.001141, 4.017288, 0.005775], [0.001141, 5.992303, 2.005534], [1.986108, 3.978884, 1.990741], [2.0009, 5.992303, 0.005775], [0.001141, 3.994727, 3.997999], [0.001141, 5.992303, 5.995575], [2.002822, 3.995531, 5.995575], [2.002822, 5.992303, 3.998803], [0.001141, 3.994727, 7.993151], [0.001141, 5.992303, 9.985616], [1.986108, 3.978884, 10.000409], [2.002822, 5.992303, 7.992347], [0.001141, 7.967318, 0.005775], [0.001141, 10.028117, 1.959761], [1.986108, 8.005722, 1.990741], [1.955128, 10.028117, 0.005775], [0.001141, 7.989879, 3.997999], [0.001141, 9.982344, 5.995575], [2.002822, 7.989075, 5.995575], [1.986108, 9.997137, 3.982156], [0.001141, 7.989879, 7.993151], [0.001141, 10.028117, 10.031389], [1.986108, 8.005722, 10.000409], [1.986108, 9.997137, 8.008994], [4.015926, 0.002503, 0.005775], [3.977523, 1.987469, 1.990741], [5.990941, 0.002503, 2.005534], [5.990941, 2.002262, 0.005775], [3.993365, 0.002503, 3.997999], [3.99417, 2.004184, 5.995575], [5.990941, 0.002503, 5.995575], [5.990941, 2.004184, 3.998803], [3.993365, 0.002503, 7.993151], [3.977523, 1.987469, 10.000409], [5.990941, 0.002503, 9.985616], [5.990941, 2.004184, 7.992347], [3.993365, 3.994727, 0.005775], [3.99417, 5.992303, 2.007456], [5.990941, 3.995531, 2.007456], [5.990941, 5.992303, 0.005775], [3.988491, 3.989853, 3.993125], [4.000657, 5.992303, 5.995575], [5.990941, 4.002018, 5.995575], [5.990941, 5.992303, 4.00529], [3.988491, 3.989853, 7.998025], [3.99417, 5.992303, 9.983694], [5.990941, 3.995531, 9.983694], [5.990941, 5.992303, 7.98586], [3.993365, 7.989879, 0.005775], [3.977523, 9.997137, 1.990741], [5.990941, 7.989075, 2.007456], [5.990941, 9.982344, 0.005775], [3.988491, 7.994753, 3.993125], [3.99417, 9.980422, 5.995575], [5.990941, 7.982588, 5.995575], [5.990941, 9.980422, 3.998803], [3.988491, 7.994753, 7.998025], [3.977523, 9.997137, 10.000409], [5.990941, 7.989075, 9.983694], [5.990941, 9.980422, 7.992347], [7.965957, 0.002503, 0.005775], [8.00436, 1.987469, 1.990741], [10.026755, 0.002503, 1.959761], [10.026755, 1.956489, 0.005775], [7.988518, 0.002503, 3.997999], [7.987713, 2.004184, 5.995575], [9.980982, 0.002503, 5.995575], [9.995775, 1.987469, 3.982156], [7.988518, 0.002503, 7.993151], [8.00436, 1.987469, 10.000409], [10.026755, 0.002503, 10.031389], [9.995775, 1.987469, 8.008994], [7.988518, 3.994727, 0.005775], [7.987713, 5.992303, 2.007456], [9.995775, 3.978884, 1.990741], [9.980982, 5.992303, 0.005775], [7.993391, 3.989853, 3.993125], [7.981226, 5.992303, 5.995575], [9.97906, 3.995531, 5.995575], [9.97906, 5.992303, 3.998803], [7.993391, 3.989853, 7.998025], [7.987713, 5.992303, 9.983694], [9.995775, 3.978884, 10.000409], [9.97906, 5.992303, 7.992347], [7.988518, 7.989879, 0.005775], [8.00436, 9.997137, 1.990741], [9.995775, 8.005722, 1.990741], [10.026755, 10.028117, 0.005775], [7.993391, 7.994753, 3.993125], [7.987713, 9.980422, 5.995575], [9.97906, 7.989075, 5.995575], [9.995775, 9.997137, 3.982156], [7.993391, 7.994753, 7.998025], [8.00436, 9.997137, 10.000409], [9.995775, 8.005722, 10.000409], [9.995775, 9.997137, 8.008994]]}}, {"cell": "clean Σ5(210) tilt boundary", "dft_version": "0.2.0", "k_mesh": [6, 6, 3], "energy_eV": -47550.19484533505, "stress_GPa": [[1.1474, -0.0081, -0.0305], [-0.0081, 1.0438, -0.0202], [-0.0305, -0.0202, -0.1638]], "total_site_moment_bohr_magnetons": 0.0, "start_made_by": "relaxation in the learned potential PET-OMat", "start_angstrom": {"symbols": ["Al", "Al", "Al", "Al", "Al", "Al", "Al", "Al", "Al", "Al", "Al", "Al", "Al", "Al", "Al", "Al", "Al", "Al", "Al", "Al", "Al", "Al", "Al", "Al", "Al", "Al", "Al", "Al", "Al", "Al", "Al", "Al", "Al", "Al", "Al", "Al", "Al", "Al", "Al", "Al", "Al", "Al", "Al", "Al", "Al", "Al", "Al", "Al", "Al", "Al", "Al", "Al", "Al", "Al", "Al", "Al", "Al", "Al", "Al", "Al", "Al", "Al", "Al", "Al", "Al", "Al", "Al", "Al", "Al", "Al", "Al", "Al", "Al", "Al", "Al", "Al", "Al", "Al", "Al", "Al", "Al", "Al", "Al", "Al", "Al", "Al", "Al", "Al"], "cell": [[7.9864, 0.0, 0.0], [0.0, 8.929067, 0.0], [1.963323, -0.967316, 20.647925]], "positions": [[3.969121, 7.983656, 16.327994], [3.970422, 5.319845, 17.03033], [1.972177, 7.093885, 17.963649], [1.97211, 4.444408, 18.904418], [3.968736, 6.201106, 19.753597], [9.958331, -0.945847, 20.659217], [2.005004, 1.803582, 0.916911], [4.00163, 3.560279, 1.76609], [4.001562, 0.910802, 2.706859], [2.003317, 2.684842, 3.640178], [2.004619, 0.021032, 4.342514], [1.979569, 6.159783, 15.052795], [3.98274, 8.010216, 13.777139], [1.985715, 0.882248, 13.066823], [1.986866, 7.1207, 12.142896], [3.984285, 0.014464, 11.191094], [7.97837, 6.23461, 10.335254], [1.989455, 7.990224, 9.479414], [3.986874, 0.883988, 8.527612], [3.988024, 7.122439, 7.603685], [1.990999, -0.005528, 6.893369], [3.99417, 1.844905, 5.617713], [5.965721, 3.519122, 16.327994], [5.967022, 0.855312, 17.03033], [3.968777, 2.629352, 17.963649], [3.96871, -0.020125, 18.904418], [5.965336, 1.736572, 19.753597], [3.968531, 3.518686, 20.659217], [4.001604, 6.268115, 0.916911], [5.99823, 8.024813, 1.76609], [5.998162, 5.375336, 2.706859], [3.999917, 7.149376, 3.640178], [4.001219, 4.485565, 4.342514], [3.976169, 1.695249, 15.052795], [5.97934, 3.545683, 13.777139], [3.982315, 5.346782, 13.066823], [3.983466, 2.656167, 12.142896], [5.980885, 4.478997, 11.191094], [1.98857, 1.770077, 10.335254], [3.986055, 3.52569, 9.479414], [5.983474, 5.348521, 8.527612], [5.984624, 2.657906, 7.603685], [3.987599, 4.459005, 6.893369], [5.99077, 6.309438, 5.617713], [7.962321, 7.983656, 16.327994], [7.963622, 5.319845, 17.03033], [5.965377, 7.093885, 17.963649], [5.96531, 4.444408, 18.904418], [7.961936, 6.201106, 19.753597], [5.965131, -0.945847, 20.659217], [5.998204, 1.803582, 0.916911], [7.99483, 3.560279, 1.76609], [7.994762, 0.910802, 2.706859], [5.996517, 2.684842, 3.640178], [5.997819, 0.021032, 4.342514], [5.972769, 6.159783, 15.052795], [7.97594, 8.010216, 13.777139], [5.978915, 0.882248, 13.066823], [5.980066, 7.1207, 12.142896], [7.977485, 0.014464, 11.191094], [3.98517, 6.23461, 10.335254], [5.982655, 7.990224, 9.479414], [7.980074, 0.883988, 8.527612], [7.981224, 7.122439, 7.603685], [5.984199, -0.005528, 6.893369], [7.98737, 1.844905, 5.617713], [1.972521, 3.519122, 16.327994], [1.973822, 0.855312, 17.03033], [7.961977, 2.629352, 17.963649], [7.96191, -0.020125, 18.904418], [1.972136, 1.736572, 19.753597], [7.961731, 3.518686, 20.659217], [7.994804, 6.268115, 0.916911], [2.00503, 8.024813, 1.76609], [2.004962, 5.375336, 2.706859], [7.993117, 7.149376, 3.640178], [7.994419, 4.485565, 4.342514], [7.969369, 1.695249, 15.052795], [1.98614, 3.545683, 13.777139], [7.975515, 5.346782, 13.066823], [7.976666, 2.656167, 12.142896], [1.987685, 4.478997, 11.191094], [5.98177, 1.770077, 10.335254], [7.979255, 3.52569, 9.479414], [1.990274, 5.348521, 8.527612], [1.991424, 2.657906, 7.603685], [7.980799, 4.459005, 6.893369], [1.99757, 6.309438, 5.617713]]}, "relaxed_by_dft_angstrom": {"symbols": ["Al", "Al", "Al", "Al", "Al", "Al", "Al", "Al", "Al", "Al", "Al", "Al", "Al", "Al", "Al", "Al", "Al", "Al", "Al", "Al", "Al", "Al", "Al", "Al", "Al", "Al", "Al", "Al", "Al", "Al", "Al", "Al", "Al", "Al", "Al", "Al", "Al", "Al", "Al", "Al", "Al", "Al", "Al", "Al", "Al", "Al", "Al", "Al", "Al", "Al", "Al", "Al", "Al", "Al", "Al", "Al", "Al", "Al", "Al", "Al", "Al", "Al", "Al", "Al", "Al", "Al", "Al", "Al", "Al", "Al", "Al", "Al", "Al", "Al", "Al", "Al", "Al", "Al", "Al", "Al", "Al", "Al", "Al", "Al", "Al", "Al", "Al", "Al"], "cell": [[7.9864, 0.0, 0.0], [0.0, 8.929067, 0.0], [1.963323, -0.967316, 20.647925]], "positions": [[3.97259, 7.97898, 16.325213], [3.972203, 5.308927, 17.015453], [1.974022, 7.07277, 17.953382], [1.972997, 4.421212, 18.898987], [3.969067, 6.188509, 19.753048], [9.958331, -0.945848, 20.659217], [2.004673, 1.816178, 0.91746], [4.000743, 3.583476, 1.771521], [3.999718, 0.931918, 2.717126], [2.001537, 2.695761, 3.655055], [2.00115, 0.025707, 4.345295], [1.978063, 6.17674, 15.056726], [3.980667, 8.007582, 13.782592], [1.9841, 0.87279, 13.089037], [1.985766, 7.104908, 12.143829], [3.983712, 0.001213, 11.19996], [7.97837, 6.234611, 10.335254], [1.990027, 8.003474, 9.470548], [3.987973, 0.89978, 8.526679], [3.98964, 7.131898, 7.581471], [1.993072, -0.002894, 6.887916], [3.995676, 1.827947, 5.613782], [5.96919, 3.514447, 16.325213], [5.968803, 0.844393, 17.015453], [3.970622, 2.608236, 17.953382], [3.969597, -0.043322, 18.898987], [5.965667, 1.723976, 19.753048], [3.968531, 3.518686, 20.659217], [4.001273, 6.280712, 0.91746], [5.997343, 8.04801, 1.771521], [5.996318, 5.396451, 2.717126], [3.998137, 7.160294, 3.655055], [3.99775, 4.490241, 4.345295], [3.974663, 1.712207, 15.056726], [5.977267, 3.543048, 13.782592], [3.9807, 5.337323, 13.089037], [3.982366, 2.640374, 12.143829], [5.980312, 4.465747, 11.19996], [1.98857, 1.770077, 10.335254], [3.986627, 3.538941, 9.470548], [5.984573, 5.364313, 8.526679], [5.98624, 2.667364, 7.581471], [3.989672, 4.461639, 6.887916], [5.992276, 6.292481, 5.613782], [7.96579, 7.97898, 16.325213], [7.965403, 5.308927, 17.015453], [5.967222, 7.07277, 17.953382], [5.966197, 4.421212, 18.898987], [7.962267, 6.188509, 19.753048], [5.965131, -0.945848, 20.659217], [5.997873, 1.816178, 0.91746], [7.993943, 3.583476, 1.771521], [7.992918, 0.931918, 2.717126], [5.994737, 2.695761, 3.655055], [5.99435, 0.025707, 4.345295], [5.971263, 6.17674, 15.056726], [7.973867, 8.007582, 13.782592], [5.9773, 0.87279, 13.089037], [5.978966, 7.104908, 12.143829], [7.976912, 0.001213, 11.19996], [3.98517, 6.234611, 10.335254], [5.983227, 8.003474, 9.470548], [7.981173, 0.89978, 8.526679], [7.98284, 7.131898, 7.581471], [5.986272, -0.002894, 6.887916], [7.988876, 1.827947, 5.613782], [1.97599, 3.514447, 16.325213], [1.975603, 0.844393, 17.015453], [7.963822, 2.608236, 17.953382], [7.962797, -0.043322, 18.898987], [1.972467, 1.723976, 19.753048], [7.961731, 3.518686, 20.659217], [7.994473, 6.280712, 0.91746], [2.004143, 8.04801, 1.771521], [2.003118, 5.396451, 2.717126], [7.991337, 7.160294, 3.655055], [7.99095, 4.490241, 4.345295], [7.967863, 1.712207, 15.056726], [1.984067, 3.543048, 13.782592], [7.9739, 5.337323, 13.089037], [7.975566, 2.640374, 12.143829], [1.987112, 4.465747, 11.19996], [5.98177, 1.770077, 10.335254], [7.979827, 3.538941, 9.470548], [1.991373, 5.364313, 8.526679], [1.99304, 2.667364, 7.581471], [7.982872, 4.461639, 6.887916], [1.999076, 6.292481, 5.613782]]}}, {"cell": "Σ5(210) tilt boundary with one Rh", "site": "interstitial, 11 neighbours at 2.46–3.34 Å and the next at 4.05", "energy_from_the_grain_eV": -0.704, "k_mesh": [6, 6, 3], "energy_eV": -53968.32499205575, "stress_GPa": [[0.8383, -0.005, -0.033], [-0.005, 0.5417, -0.048], [-0.033, -0.048, -0.8482]], "total_site_moment_bohr_magnetons": 0.0, "start_made_by": "relaxation in the learned potential PET-OMat", "start_angstrom": {"symbols": ["Al", "Al", "Al", "Al", "Al", "Al", "Al", "Al", "Al", "Al", "Al", "Al", "Al", "Al", "Al", "Al", "Al", "Al", "Al", "Al", "Al", "Al", "Al", "Al", "Al", "Al", "Al", "Al", "Al", "Al", "Al", "Al", "Al", "Al", "Al", "Al", "Al", "Al", "Al", "Al", "Al", "Al", "Al", "Al", "Al", "Al", "Al", "Al", "Al", "Al", "Al", "Al", "Al", "Al", "Al", "Al", "Al", "Al", "Al", "Al", "Al", "Al", "Al", "Al", "Al", "Al", "Al", "Al", "Al", "Al", "Al", "Al", "Al", "Al", "Al", "Al", "Al", "Al", "Al", "Al", "Al", "Al", "Al", "Al", "Al", "Al", "Al", "Al", "Rh"], "cell": [[7.9864, 0.0, 0.0], [0.0, 8.929067, 0.0], [1.963323, -0.967316, 20.647925]], "positions": [[3.966928, 7.99941, 16.33139], [3.967482, 5.324316, 17.002811], [1.969022, 7.089052, 17.940662], [1.972786, 4.436413, 18.877581], [3.966361, 6.205629, 19.727089], [9.965225, -0.924296, 20.645054], [2.001441, 1.831548, 0.957032], [3.995322, 3.592956, 1.751263], [3.984166, 0.928077, 2.734774], [1.999141, 2.673245, 3.771649], [1.998024, -0.0389, 4.345035], [1.977104, 6.19777, 15.060286], [3.980593, 8.034711, 13.794584], [1.988588, 0.900475, 13.075948], [1.991918, 7.12241, 12.167573], [3.976636, 0.027731, 11.210249], [7.986458, 6.262565, 10.378045], [1.995589, 8.013494, 9.488881], [3.981613, 0.90458, 8.509802], [3.998389, 7.127054, 7.632447], [1.998451, -0.062634, 6.888432], [4.110788, 1.805096, 5.615457], [5.960807, 3.530282, 16.326779], [5.966323, 0.859067, 17.003446], [3.96625, 2.616222, 17.944957], [3.967546, -0.022136, 18.901939], [5.960366, 1.736445, 19.740586], [3.965477, 3.525336, 20.62978], [3.993543, 6.30164, 0.874365], [5.995155, 8.078637, 1.733194], [5.992882, 5.408802, 2.650999], [3.999309, 7.144248, 3.602026], [3.95153, 4.518742, 4.305172], [3.969107, 1.73397, 15.060014], [5.981715, 3.558496, 13.792125], [3.98376, 5.357219, 13.115113], [3.984788, 2.660978, 12.148896], [5.984981, 4.490933, 11.235266], [1.993362, 1.796376, 10.288602], [3.989869, 3.558875, 9.486036], [5.98981, 5.387952, 8.583953], [5.989933, 2.615612, 7.747067], [3.943815, 4.499116, 6.925666], [5.992302, 6.358329, 5.613305], [7.961228, 7.993028, 16.31788], [7.962618, 5.321454, 16.995967], [5.964307, 7.089232, 17.939125], [5.961416, 4.437316, 18.879189], [7.95946, 6.208719, 19.722982], [5.952984, -0.924501, 20.644094], [5.995202, 1.815021, 0.85534], [7.992259, 3.592801, 1.75308], [8.001619, 0.929306, 2.737202], [5.990133, 2.632277, 3.491417], [5.990012, -0.024348, 4.332141], [5.969118, 6.199097, 15.062268], [7.98191, 8.036794, 13.785101], [5.979377, 0.888704, 13.117483], [5.982623, 7.130243, 12.16814], [7.99408, 0.029087, 11.206376], [3.987452, 6.261498, 10.377996], [5.988105, 8.0426, 9.505761], [7.997022, 0.90532, 8.506156], [7.982909, 7.12927, 7.632642], [5.989026, -0.040737, 6.900467], [7.870388, 1.805546, 5.615345], [1.973754, 3.52808, 16.321937], [1.970908, 0.858886, 17.007932], [7.959964, 2.61956, 17.938397], [7.95975, -0.030347, 18.871574], [1.972011, 1.736795, 19.742953], [7.958898, 3.534703, 20.617884], [7.996849, 6.301408, 0.874198], [2.001496, 8.052434, 1.751165], [1.998788, 5.39078, 2.651221], [7.985897, 7.144548, 3.603486], [8.026345, 4.518029, 4.307005], [7.970437, 1.733274, 15.057508], [1.987735, 3.558146, 13.785559], [7.977991, 5.358362, 13.114658], [7.981833, 2.661008, 12.149414], [1.991409, 4.480937, 11.225475], [5.986456, 1.776407, 10.399553], [7.985782, 3.558606, 9.486721], [1.997087, 5.371096, 8.591792], [1.998875, 2.649733, 7.463615], [8.039797, 4.500577, 6.927375], [2.002583, 6.205169, 5.616414], [5.991123, 3.800314, 5.625852]]}, "relaxed_by_dft_angstrom": {"symbols": ["Al", "Al", "Al", "Al", "Al", "Al", "Al", "Al", "Al", "Al", "Al", "Al", "Al", "Al", "Al", "Al", "Al", "Al", "Al", "Al", "Al", "Al", "Al", "Al", "Al", "Al", "Al", "Al", "Al", "Al", "Al", "Al", "Al", "Al", "Al", "Al", "Al", "Al", "Al", "Al", "Al", "Al", "Al", "Al", "Al", "Al", "Al", "Al", "Al", "Al", "Al", "Al", "Al", "Al", "Al", "Al", "Al", "Al", "Al", "Al", "Al", "Al", "Al", "Al", "Al", "Al", "Al", "Al", "Al", "Al", "Al", "Al", "Al", "Al", "Al", "Al", "Al", "Al", "Al", "Al", "Al", "Al", "Al", "Al", "Al", "Al", "Al", "Al", "Rh"], "cell": [[7.9864, 0.0, 0.0], [0.0, 8.929067, 0.0], [1.963323, -0.967316, 20.647925]], "positions": [[3.966929, 7.986763, 16.333532], [3.968967, 5.312025, 17.001942], [1.967983, 7.084885, 17.939109], [1.972604, 4.437664, 18.875615], [3.966708, 6.201103, 19.721455], [9.960992, -0.928642, 20.637342], [2.002433, 1.827471, 0.936324], [3.992142, 3.592321, 1.740611], [3.987707, 0.924512, 2.717776], [1.998216, 2.668594, 3.735491], [2.000754, -0.029606, 4.344047], [1.979198, 6.181634, 15.058979], [3.980972, 8.036815, 13.801395], [1.989074, 0.897569, 13.077895], [1.991288, 7.119133, 12.177034], [3.980909, 0.026195, 11.21777], [7.976954, 6.254636, 10.384437], [1.992546, 8.002752, 9.507239], [3.979459, 0.894494, 8.520301], [3.993117, 7.128854, 7.648703], [1.993767, -0.06614, 6.889848], [4.121799, 1.849681, 5.614773], [5.966327, 3.52272, 16.320343], [5.970034, 0.854439, 17.000743], [3.969568, 2.61251, 17.938801], [3.967027, -0.025346, 18.898726], [5.958237, 1.73732, 19.733295], [3.966902, 3.522809, 20.633496], [4.001683, 6.295895, 0.867411], [5.994908, 8.061477, 1.735044], [5.994617, 5.396954, 2.671829], [4.001216, 7.158068, 3.589675], [3.940067, 4.525705, 4.305245], [3.973714, 1.730334, 15.061586], [5.984022, 3.56056, 13.785083], [3.981858, 5.357872, 13.117968], [3.982037, 2.663272, 12.155469], [5.983852, 4.491892, 11.226766], [1.992428, 1.790631, 10.311029], [3.980345, 3.556543, 9.498288], [5.987098, 5.363498, 8.550783], [5.986725, 2.621878, 7.766575], [3.916091, 4.498207, 6.922138], [5.993485, 6.392836, 5.605847], [7.964671, 7.985501, 16.316971], [7.964112, 5.319881, 16.996158], [5.96769, 7.087646, 17.935207], [5.962341, 4.44026, 18.874529], [7.959524, 6.211466, 19.720342], [5.957983, -0.928581, 20.635788], [5.99481, 1.808649, 0.84936], [7.997771, 3.591843, 1.743299], [8.001372, 0.923687, 2.717908], [5.993818, 2.650021, 3.474551], [5.994305, 0.000852, 4.3315], [5.974723, 6.190717, 15.061167], [7.982196, 8.037101, 13.789529], [5.980367, 0.895135, 13.121499], [5.981636, 7.135436, 12.17597], [7.986997, 0.02781, 11.215544], [3.992595, 6.254372, 10.384628], [5.985339, 8.021378, 9.507409], [7.99344, 0.895301, 8.520477], [7.980648, 7.128482, 7.647652], [5.987545, -0.026929, 6.897391], [7.860301, 1.851017, 5.614838], [1.972688, 3.513273, 16.325879], [1.970106, 0.851699, 17.010099], [7.96017, 2.621724, 17.942567], [7.961092, -0.026183, 18.868123], [1.975397, 1.73673, 19.738489], [7.958744, 3.53106, 20.623041], [7.98868, 6.296874, 0.868755], [2.001756, 8.044667, 1.739844], [2.000839, 5.402896, 2.642001], [7.986163, 7.157662, 3.590538], [8.045223, 4.525897, 4.308947], [7.97328, 1.720823, 15.059716], [1.986673, 3.55394, 13.792585], [7.980453, 5.358147, 13.114306], [7.984283, 2.662154, 12.155036], [1.990317, 4.482758, 11.226611], [5.983968, 1.772567, 10.405641], [7.990353, 3.556266, 9.499582], [1.99284, 5.373037, 8.604051], [1.995076, 2.634186, 7.501282], [8.060015, 4.49728, 6.924095], [1.995184, 6.235805, 5.614694], [5.989427, 3.834982, 5.627813]]}}, {"cell": "Σ5(210) tilt boundary with one Rh", "site": "in place of one Al, 0.5 Å from site 1, with like sites only 2.54 Å apart, 9 neighbours at 2.48–2.64 Å and the next at 3.64", "energy_from_the_grain_eV": -0.442, "k_mesh": [6, 6, 3], "energy_eV": -53427.643533868766, "stress_GPa": [[1.1291, -0.0124, -0.0392], [-0.0124, 1.4795, -0.761], [-0.0392, -0.761, 0.6539]], "total_site_moment_bohr_magnetons": 0.0, "start_made_by": "relaxation in the learned potential PET-OMat", "start_angstrom": {"symbols": ["Al", "Al", "Al", "Al", "Al", "Al", "Al", "Al", "Al", "Al", "Al", "Al", "Rh", "Al", "Al", "Al", "Al", "Al", "Al", "Al", "Al", "Al", "Al", "Al", "Al", "Al", "Al", "Al", "Al", "Al", "Al", "Al", "Al", "Al", "Al", "Al", "Al", "Al", "Al", "Al", "Al", "Al", "Al", "Al", "Al", "Al", "Al", "Al", "Al", "Al", "Al", "Al", "Al", "Al", "Al", "Al", "Al", "Al", "Al", "Al", "Al", "Al", "Al", "Al", "Al", "Al", "Al", "Al", "Al", "Al", "Al", "Al", "Al", "Al", "Al", "Al", "Al", "Al", "Al", "Al", "Al", "Al", "Al", "Al", "Al", "Al", "Al", "Al"], "cell": [[7.9864, 0.0, 0.0], [0.0, 8.929067, 0.0], [1.963323, -0.967316, 20.647925]], "positions": [[3.978162, 8.303869, 15.984189], [3.973649, 5.53854, 16.976526], [2.034618, 7.282485, 17.831982], [1.974295, 4.5884, 18.888998], [3.971757, 6.347895, 19.711363], [9.964154, -0.820608, 20.602899], [2.007431, 1.90981, 0.86218], [4.002499, 3.659111, 1.756565], [3.998495, 0.989391, 2.698488], [2.001862, 2.73297, 3.630477], [1.995694, 0.063705, 4.351433], [2.004621, 6.354964, 15.007638], [3.976284, 7.466443, 13.666136], [2.341781, 0.533159, 13.773436], [1.97678, 6.939553, 12.183121], [3.980972, -0.191807, 11.40635], [7.976608, 6.073042, 10.364802], [2.038809, 7.857434, 9.533632], [3.986488, 0.748045, 8.57329], [3.989188, 7.005187, 7.582096], [1.997061, -0.117996, 6.90769], [3.99361, 1.772367, 5.624942], [6.002652, 3.80995, 16.302712], [5.962502, 1.04382, 16.905042], [3.972458, 2.823073, 17.954837], [3.972874, 0.116676, 18.775694], [5.969089, 1.858201, 19.702512], [3.971919, 3.639465, 20.661814], [4.005249, 6.389159, 0.897871], [5.997329, 8.136949, 1.752542], [5.994578, 5.457318, 2.701403], [3.998227, 7.201389, 3.650973], [3.997116, 4.519073, 4.351982], [3.97312, 2.272349, 15.255083], [6.037174, 3.35961, 13.777131], [3.97746, 5.051909, 13.092367], [3.981127, 2.408172, 12.21646], [5.98875, 4.278085, 11.234656], [2.015896, 1.588557, 10.425752], [3.986097, 3.363467, 9.495596], [5.992729, 5.227058, 8.541414], [5.992022, 2.540944, 7.601433], [3.989147, 4.334607, 6.901588], [5.99788, 6.257539, 5.60878], [7.969225, 8.124599, 16.253768], [7.967151, 5.514568, 17.02217], [5.913562, 7.281825, 17.833892], [5.97111, 4.588808, 18.891428], [7.964943, 6.356323, 19.709501], [5.964403, -0.819776, 20.604083], [5.999298, 1.915109, 0.88363], [7.995325, 3.660419, 1.751391], [7.993955, 0.990137, 2.690866], [5.993609, 2.733662, 3.636536], [5.995259, 0.063354, 4.353005], [5.942008, 6.348094, 15.007421], [7.969395, 8.045174, 13.708852], [5.608315, 0.534589, 13.77462], [5.980247, 6.938224, 12.18534], [7.976955, -0.15516, 11.186006], [3.983126, 6.030525, 10.333461], [5.932169, 7.856835, 9.535521], [7.980795, 0.76799, 8.540632], [7.981718, 7.024971, 7.620538], [5.980436, -0.118395, 6.909635], [7.987715, 1.799924, 5.59605], [1.947088, 3.811972, 16.297029], [1.988549, 1.044061, 16.901204], [7.967904, 2.76408, 17.906624], [7.96644, 0.101592, 18.82379], [1.975409, 1.857641, 19.701776], [7.963568, 3.634317, 20.63416], [7.993948, 6.38882, 0.894669], [2.006781, 8.13488, 1.750096], [2.004917, 5.460713, 2.709969], [7.99052, 7.201778, 3.638655], [7.988266, 4.52124, 4.342617], [7.96735, 1.779788, 15.03784], [1.917847, 3.355231, 13.772237], [7.973485, 5.276942, 13.185005], [7.971507, 2.401739, 12.170626], [1.976707, 4.278763, 11.232356], [5.9516, 1.587935, 10.423702], [7.97901, 3.393581, 9.485468], [1.981115, 5.227787, 8.539838], [1.985749, 2.541763, 7.60218], [7.981407, 4.359277, 6.891767], [1.990389, 6.256241, 5.611599]]}, "relaxed_by_dft_angstrom": {"symbols": ["Al", "Al", "Al", "Al", "Al", "Al", "Al", "Al", "Al", "Al", "Al", "Al", "Rh", "Al", "Al", "Al", "Al", "Al", "Al", "Al", "Al", "Al", "Al", "Al", "Al", "Al", "Al", "Al", "Al", "Al", "Al", "Al", "Al", "Al", "Al", "Al", "Al", "Al", "Al", "Al", "Al", "Al", "Al", "Al", "Al", "Al", "Al", "Al", "Al", "Al", "Al", "Al", "Al", "Al", "Al", "Al", "Al", "Al", "Al", "Al", "Al", "Al", "Al", "Al", "Al", "Al", "Al", "Al", "Al", "Al", "Al", "Al", "Al", "Al", "Al", "Al", "Al", "Al", "Al", "Al", "Al", "Al", "Al", "Al", "Al", "Al", "Al", "Al"], "cell": [[7.9864, 0.0, 0.0], [0.0, 8.929067, 0.0], [1.963323, -0.967316, 20.647925]], "positions": [[3.974141, 8.279252, 16.022737], [3.974177, 5.530481, 17.037334], [2.012329, 7.279096, 17.876398], [1.964004, 4.594942, 18.890039], [3.971426, 6.346909, 19.736376], [9.961649, -0.815563, 20.609057], [2.006132, 1.913814, 0.874596], [4.004593, 3.668987, 1.750894], [3.999771, 1.007049, 2.694283], [1.999762, 2.749136, 3.624615], [2.005334, 0.078918, 4.345904], [2.020442, 6.338818, 15.014848], [3.979317, 7.484146, 13.673447], [2.307114, 0.51937, 13.749589], [1.987622, 6.948707, 12.168984], [3.982975, -0.181852, 11.380056], [7.976074, 6.086522, 10.343268], [2.014984, 7.849696, 9.525975], [3.983798, 0.732793, 8.568571], [3.984811, 6.984859, 7.595386], [1.994874, -0.131439, 6.903283], [3.992748, 1.769158, 5.61274], [5.993333, 3.80921, 16.285631], [5.960709, 1.051387, 16.938651], [3.970964, 2.839978, 17.957012], [3.971516, 0.130563, 18.793678], [5.966263, 1.86852, 19.705186], [3.969996, 3.643643, 20.65539], [4.009261, 6.389079, 0.900064], [5.996873, 8.143436, 1.757609], [6.001401, 5.470118, 2.699159], [4.003624, 7.216887, 3.642561], [4.001265, 4.53789, 4.337224], [3.976221, 2.191924, 15.255636], [6.029821, 3.336164, 13.760681], [3.981796, 5.077684, 13.045243], [3.982622, 2.421581, 12.207928], [5.993038, 4.30403, 11.214765], [2.010352, 1.599001, 10.404748], [3.984105, 3.369907, 9.496404], [5.979337, 5.204895, 8.529903], [5.983376, 2.517362, 7.609078], [3.981416, 4.303832, 6.885287], [5.991657, 6.268729, 5.615539], [7.966971, 8.138349, 16.258381], [7.965495, 5.522368, 17.023039], [5.932455, 7.283984, 17.879734], [5.976351, 4.59584, 18.887056], [7.961932, 6.35101, 19.721598], [5.963141, -0.816658, 20.617021], [5.997826, 1.92062, 0.879895], [7.99257, 3.670025, 1.750197], [7.99809, 0.99716, 2.68649], [6.003001, 2.755017, 3.633374], [5.9987, 0.082681, 4.346391], [5.936676, 6.344202, 15.017114], [7.972682, 7.958816, 13.717321], [5.651661, 0.519608, 13.750614], [5.974884, 6.947134, 12.170489], [7.975386, -0.132277, 11.214931], [3.983407, 6.049458, 10.328719], [5.951963, 7.850084, 9.526153], [7.977031, 0.737561, 8.549877], [7.979622, 7.003454, 7.618579], [5.974257, -0.134835, 6.904586], [7.990091, 1.801558, 5.603661], [1.952563, 3.805549, 16.285374], [1.986828, 1.046732, 16.948263], [7.965626, 2.775275, 17.896436], [7.964242, 0.108863, 18.836964], [1.973342, 1.869859, 19.714025], [7.96117, 3.644494, 20.628796], [7.987521, 6.39093, 0.904257], [2.006262, 8.138136, 1.755142], [2.003733, 5.473381, 2.702764], [7.991837, 7.217712, 3.653658], [7.997438, 4.541214, 4.344024], [7.973797, 1.760848, 15.045523], [1.931672, 3.338347, 13.759818], [7.973784, 5.254041, 13.139349], [7.974618, 2.430129, 12.153094], [1.971976, 4.304312, 11.214608], [5.955695, 1.598871, 10.402575], [7.975672, 3.378807, 9.4796], [1.987121, 5.204457, 8.533338], [1.986743, 2.514955, 7.617976], [7.979918, 4.337673, 6.892038], [1.997717, 6.26591, 5.618829]]}}, {"cell": "Σ5(210) tilt boundary with one Rh", "site": "in place of one Al, 0.5 Å from site 1, with like sites only 2.54 Å apart, 9 neighbours at 2.48–2.63 Å and the next at 3.65", "energy_from_the_grain_eV": -0.441, "k_mesh": [6, 6, 3], "energy_eV": -53427.645505713925, "stress_GPa": [[1.2911, -0.003, -0.0472], [-0.003, 1.4528, 0.5848], [-0.0472, 0.5848, 0.6174]], "total_site_moment_bohr_magnetons": 0.0, "start_made_by": "relaxation in the learned potential PET-OMat", "start_angstrom": {"symbols": ["Al", "Al", "Al", "Al", "Al", "Al", "Al", "Al", "Al", "Al", "Al", "Al", "Al", "Al", "Al", "Al", "Al", "Al", "Al", "Al", "Al", "Al", "Al", "Al", "Al", "Al", "Al", "Al", "Al", "Al", "Al", "Al", "Al", "Al", "Al", "Al", "Al", "Al", "Al", "Al", "Al", "Al", "Al", "Al", "Al", "Al", "Al", "Al", "Al", "Al", "Al", "Al", "Al", "Al", "Rh", "Al", "Al", "Al", "Al", "Al", "Al", "Al", "Al", "Al", "Al", "Al", "Al", "Al", "Al", "Al", "Al", "Al", "Al", "Al", "Al", "Al", "Al", "Al", "Al", "Al", "Al", "Al", "Al", "Al", "Al", "Al", "Al", "Al"], "cell": [[7.9864, 0.0, 0.0], [0.0, 8.929067, 0.0], [1.963323, -0.967316, 20.647925]], "positions": [[3.970106, 8.050571, 16.321079], [3.970305, 5.388121, 17.018156], [1.973445, 7.181734, 17.980561], [1.977022, 4.548472, 18.919742], [3.967615, 6.322088, 19.76982], [9.914804, -0.792287, 20.734036], [2.002101, 1.979781, 0.952267], [3.991606, 3.769636, 1.804201], [3.989378, 1.09947, 2.762318], [1.997306, 2.74866, 3.769351], [1.996217, -0.025749, 4.277389], [1.973887, 6.175467, 15.040064], [3.989866, 7.926661, 13.763863], [1.986554, 0.780682, 13.056879], [1.989607, 6.998917, 12.115012], [3.989023, -0.131401, 11.14513], [7.982856, 6.099326, 10.277768], [1.994211, 7.856973, 9.395856], [4.048945, 0.693596, 8.413397], [4.005736, 6.935468, 7.471028], [1.998357, -0.150571, 6.820988], [4.020374, 1.630643, 5.574139], [5.974235, 3.590409, 16.327306], [5.967193, 0.925308, 17.028544], [3.967872, 2.708871, 17.961427], [3.968843, 0.060562, 18.93374], [5.95258, 1.861724, 19.768819], [3.966386, 3.664234, 20.678343], [4.029651, 6.463227, 0.994098], [5.992649, 8.237606, 1.969259], [5.990958, 5.622287, 2.783974], [4.353174, 7.483221, 4.334792], [3.930885, 4.673109, 4.333381], [3.975033, 1.703414, 15.036552], [5.980814, 3.457432, 13.776488], [3.987544, 5.254126, 13.063705], [3.98215, 2.528288, 12.118341], [5.983249, 4.341783, 11.194627], [1.992234, 1.603759, 10.287396], [3.985627, 3.373774, 9.454772], [5.988146, 5.152533, 8.523645], [5.988626, 2.449519, 7.551079], [3.963148, 4.16585, 6.850746], [5.989267, 5.73076, 5.814737], [7.962835, 8.046918, 16.317268], [7.96479, 5.397271, 17.047184], [5.964142, 7.18108, 17.979188], [5.960981, 4.548467, 18.921143], [7.961275, 6.337159, 19.793574], [6.006135, -0.791357, 20.732362], [5.995882, 2.01875, 0.90904], [7.998778, 3.76969, 1.805968], [7.992626, 1.097251, 2.763052], [5.992127, 2.968798, 3.667894], [5.987921, 0.545832, 4.233439], [5.976682, 6.172344, 15.04041], [7.968854, 7.92671, 13.760677], [5.979245, 0.784644, 13.048568], [5.981192, 7.007455, 12.082497], [7.978781, -0.132064, 11.143668], [3.988043, 6.098762, 10.279844], [5.987344, 7.846364, 9.349093], [7.928259, 0.692531, 8.412767], [7.974382, 6.935972, 7.469249], [5.990044, -0.314797, 6.550564], [7.960714, 1.631541, 5.575175], [1.966208, 3.590295, 16.322146], [1.974581, 0.924575, 17.026014], [7.962809, 2.715511, 17.9789], [7.962366, 0.075999, 18.904071], [1.983159, 1.860719, 19.768841], [7.960867, 3.69276, 20.681278], [7.960201, 6.464173, 0.996741], [2.003865, 8.207376, 1.758913], [1.998945, 5.638704, 2.744334], [7.624578, 7.485015, 4.341374], [8.046861, 4.677774, 4.335121], [7.968885, 1.699068, 15.034925], [1.984261, 3.465657, 13.768916], [7.971509, 5.254722, 13.057445], [7.981083, 2.526892, 12.116947], [1.990987, 4.347572, 11.171517], [5.984899, 1.614091, 10.291486], [7.98807, 3.372948, 9.455032], [1.994625, 5.206921, 8.470852], [1.99567, 2.462772, 7.578156], [8.015187, 4.165832, 6.851613], [2.000311, 6.218528, 5.601381]]}, "relaxed_by_dft_angstrom": {"symbols": ["Al", "Al", "Al", "Al", "Al", "Al", "Al", "Al", "Al", "Al", "Al", "Al", "Al", "Al", "Al", "Al", "Al", "Al", "Al", "Al", "Al", "Al", "Al", "Al", "Al", "Al", "Al", "Al", "Al", "Al", "Al", "Al", "Al", "Al", "Al", "Al", "Al", "Al", "Al", "Al", "Al", "Al", "Al", "Al", "Al", "Al", "Al", "Al", "Al", "Al", "Al", "Al", "Al", "Al", "Rh", "Al", "Al", "Al", "Al", "Al", "Al", "Al", "Al", "Al", "Al", "Al", "Al", "Al", "Al", "Al", "Al", "Al", "Al", "Al", "Al", "Al", "Al", "Al", "Al", "Al", "Al", "Al", "Al", "Al", "Al", "Al", "Al", "Al"], "cell": [[7.9864, 0.0, 0.0], [0.0, 8.929067, 0.0], [1.963323, -0.967316, 20.647925]], "positions": [[3.97143, 8.07084, 16.305265], [3.970541, 5.411732, 17.03254], [1.978313, 7.205418, 17.975724], [1.972055, 4.569898, 18.92124], [3.967082, 6.341689, 19.79033], [9.929962, -0.791848, 20.7161], [2.003502, 1.966842, 0.93522], [3.990067, 3.745527, 1.793086], [4.001913, 1.091535, 2.7412], [2.00062, 2.784607, 3.7321], [1.999679, 0.081269, 4.295605], [1.978138, 6.180621, 15.044917], [3.991219, 7.897546, 13.754001], [1.986085, 0.759399, 13.068507], [1.987505, 6.982187, 12.113577], [3.988209, -0.146812, 11.149759], [7.981296, 6.081566, 10.295327], [1.991026, 7.847204, 9.412449], [4.036882, 0.685853, 8.442201], [3.996566, 6.923278, 7.514046], [1.992368, -0.165364, 6.828366], [4.035003, 1.645988, 5.589167], [5.966638, 3.617931, 16.319432], [5.961073, 0.947618, 17.024278], [3.968721, 2.732785, 17.964664], [3.96989, 0.078836, 18.919824], [5.959565, 1.873866, 19.759947], [3.966158, 3.666086, 20.676454], [4.024864, 6.456244, 0.994395], [5.995704, 8.22577, 1.942953], [5.994345, 5.59979, 2.773757], [4.309107, 7.489985, 4.255189], [3.948373, 4.692191, 4.328803], [3.973133, 1.709148, 15.036838], [5.980371, 3.435662, 13.773397], [3.988855, 5.233697, 13.065209], [3.979978, 2.505582, 12.126576], [5.982437, 4.323304, 11.195181], [1.990039, 1.59704, 10.302007], [3.982981, 3.361466, 9.460387], [5.985517, 5.135228, 8.52419], [5.985777, 2.443867, 7.592815], [3.968347, 4.168683, 6.844026], [5.989062, 5.821951, 5.813158], [7.962552, 8.071058, 16.314324], [7.964844, 5.422534, 17.044118], [5.959848, 7.202437, 17.975809], [5.964665, 4.569957, 18.924089], [7.961596, 6.34406, 19.793853], [5.991515, -0.792169, 20.715126], [5.996102, 2.000677, 0.902063], [8.002523, 3.745772, 1.794698], [7.986724, 1.091719, 2.742365], [5.995212, 2.944734, 3.633306], [5.992638, 0.523194, 4.237903], [5.977699, 6.173466, 15.038234], [7.97075, 7.90314, 13.758666], [5.98191, 0.767336, 13.051507], [5.983103, 6.989145, 12.096518], [7.977837, -0.146809, 11.150474], [3.986134, 6.079539, 10.295055], [5.984906, 7.826725, 9.368723], [7.931092, 0.685377, 8.44274], [7.977469, 6.921653, 7.51269], [5.986242, -0.318068, 6.570457], [7.944864, 1.643809, 5.591583], [1.973387, 3.620895, 16.315659], [1.980441, 0.946348, 17.022603], [7.9627, 2.745645, 17.960986], [7.960397, 0.096141, 18.898354], [1.976474, 1.872524, 19.757867], [7.961245, 3.683868, 20.680944], [7.967212, 6.456795, 0.996277], [2.002564, 8.187954, 1.797499], [2.00282, 5.610045, 2.733963], [7.674199, 7.491748, 4.260386], [8.039336, 4.695257, 4.32747], [7.97534, 1.702652, 15.033653], [1.985857, 3.441072, 13.765153], [7.972148, 5.236139, 13.066837], [7.983263, 2.510468, 12.123815], [1.989218, 4.327843, 11.17115], [5.983605, 1.601011, 10.311683], [7.985083, 3.359843, 9.460108], [1.991178, 5.191935, 8.473987], [1.991653, 2.452896, 7.600372], [8.003573, 4.165984, 6.840911], [1.998232, 6.243224, 5.609256]]}}, {"cell": "clean Σ9(221) tilt boundary", "dft_version": "0.2.0", "k_mesh": [6, 6, 2], "energy_eV": -51873.95274300951, "stress_GPa": [[0.6653, -0.0, -0.0], [-0.0, 0.4298, -0.0756], [-0.0, -0.0756, -0.1205]], "total_site_moment_bohr_magnetons": 0.0, "start_made_by": "relaxation in the learned potential PET-OMat", "start_angstrom": {"symbols": ["Al", "Al", "Al", "Al", "Al", "Al", "Al", "Al", "Al", "Al", "Al", "Al", "Al", "Al", "Al", "Al", "Al", "Al", "Al", "Al", "Al", "Al", "Al", "Al", "Al", "Al", "Al", "Al", "Al", "Al", "Al", "Al", "Al", "Al", "Al", "Al", "Al", "Al", "Al", "Al", "Al", "Al", "Al", "Al", "Al", "Al", "Al", "Al", "Al", "Al", "Al", "Al", "Al", "Al", "Al", "Al", "Al", "Al", "Al", "Al", "Al", "Al", "Al", "Al", "Al", "Al", "Al", "Al", "Al", "Al", "Al", "Al", "Al", "Al", "Al", "Al", "Al", "Al", "Al", "Al", "Al", "Al", "Al", "Al", "Al", "Al", "Al", "Al", "Al", "Al", "Al", "Al", "Al", "Al", "Al", "Al"], "cell": [[8.470856, 0.0, 0.0], [0.0, 8.470856, 0.0], [-0.0, -1.976533, 22.169873]], "positions": [[0.696981, 6.234235, 17.330133], [2.10879, 0.186205, 16.924385], [0.696981, 1.96728, 18.621892], [2.10879, 4.391044, 18.980704], [0.696981, -1.683618, 19.920353], [2.10879, 0.587889, 20.543976], [0.696981, 2.988031, 21.191383], [2.10879, 5.304702, 21.759375], [0.696981, 1.185464, 0.437215], [2.10879, 3.502134, 1.005208], [0.696981, 5.902277, 1.652615], [2.10879, 8.173784, 2.276238], [0.696981, 2.099122, 3.215887], [2.10879, 4.522885, 3.574698], [0.696981, 6.30396, 5.272205], [2.10879, 0.255931, 4.866457], [0.696981, 2.575184, 16.034259], [2.10879, 4.859469, 15.412936], [0.696981, -1.197228, 14.764753], [2.10879, 1.113983, 14.130154], [0.696981, 3.473735, 13.374828], [2.10879, 5.840253, 12.779496], [0.696981, -0.286709, 12.099228], [2.10879, 2.048191, 11.437266], [0.696981, 4.441974, 10.759324], [2.10879, 6.776875, 10.097363], [0.696981, 0.649913, 9.417095], [2.10879, 3.016431, 8.821762], [0.696981, 5.376183, 8.066436], [2.10879, 7.687393, 7.431838], [0.696981, 1.630697, 6.783655], [2.10879, 3.914982, 6.162332], [3.5206, 6.234235, 17.330133], [4.932409, 0.186205, 16.924385], [3.5206, 1.96728, 18.621892], [4.932409, 4.391044, 18.980704], [3.5206, -1.683618, 19.920353], [4.932409, 0.587889, 20.543976], [3.5206, 2.988031, 21.191383], [4.932409, 5.304702, 21.759375], [3.5206, 1.185464, 0.437215], [4.932409, 3.502134, 1.005208], [3.5206, 5.902277, 1.652615], [4.932409, 8.173784, 2.276238], [3.5206, 2.099122, 3.215887], [4.932409, 4.522885, 3.574698], [3.5206, 6.30396, 5.272205], [4.932409, 0.255931, 4.866457], [3.5206, 2.575184, 16.034259], [4.932409, 4.859469, 15.412936], [3.5206, -1.197228, 14.764753], [4.932409, 1.113983, 14.130154], [3.5206, 3.473735, 13.374828], [4.932409, 5.840253, 12.779496], [3.5206, -0.286709, 12.099228], [4.932409, 2.048191, 11.437266], [3.5206, 4.441974, 10.759324], [4.932409, 6.776875, 10.097363], [3.5206, 0.649913, 9.417095], [4.932409, 3.016431, 8.821762], [3.5206, 5.376183, 8.066436], [4.932409, 7.687393, 7.431838], [3.5206, 1.630697, 6.783655], [4.932409, 3.914982, 6.162332], [6.344218, 6.234235, 17.330133], [7.756028, 0.186205, 16.924385], [6.344218, 1.96728, 18.621892], [7.756028, 4.391044, 18.980704], [6.344218, -1.683618, 19.920353], [7.756028, 0.587889, 20.543976], [6.344218, 2.988031, 21.191383], [7.756028, 5.304702, 21.759375], [6.344218, 1.185464, 0.437215], [7.756028, 3.502134, 1.005208], [6.344218, 5.902277, 1.652615], [7.756028, 8.173784, 2.276238], [6.344218, 2.099122, 3.215887], [7.756028, 4.522885, 3.574698], [6.344218, 6.30396, 5.272205], [7.756028, 0.255931, 4.866457], [6.344218, 2.575184, 16.034259], [7.756028, 4.859469, 15.412936], [6.344218, -1.197228, 14.764753], [7.756028, 1.113983, 14.130154], [6.344218, 3.473735, 13.374828], [7.756028, 5.840253, 12.779496], [6.344218, -0.286709, 12.099228], [7.756028, 2.048191, 11.437266], [6.344218, 4.441974, 10.759324], [7.756028, 6.776875, 10.097363], [6.344218, 0.649913, 9.417095], [7.756028, 3.016431, 8.821762], [6.344218, 5.376183, 8.066436], [7.756028, 7.687393, 7.431838], [6.344218, 1.630697, 6.783655], [7.756028, 3.914982, 6.162332]]}, "relaxed_by_dft_angstrom": {"symbols": ["Al", "Al", "Al", "Al", "Al", "Al", "Al", "Al", "Al", "Al", "Al", "Al", "Al", "Al", "Al", "Al", "Al", "Al", "Al", "Al", "Al", "Al", "Al", "Al", "Al", "Al", "Al", "Al", "Al", "Al", "Al", "Al", "Al", "Al", "Al", "Al", "Al", "Al", "Al", "Al", "Al", "Al", "Al", "Al", "Al", "Al", "Al", "Al", "Al", "Al", "Al", "Al", "Al", "Al", "Al", "Al", "Al", "Al", "Al", "Al", "Al", "Al", "Al", "Al", "Al", "Al", "Al", "Al", "Al", "Al", "Al", "Al", "Al", "Al", "Al", "Al", "Al", "Al", "Al", "Al", "Al", "Al", "Al", "Al", "Al", "Al", "Al", "Al", "Al", "Al", "Al", "Al", "Al", "Al", "Al", "Al"], "cell": [[8.470856, 0.0, 0.0], [0.0, 8.470856, 0.0], [0.0, -1.976533, 22.169873]], "positions": [[0.696981, 6.229001, 17.336479], [2.10879, 0.177222, 16.872557], [0.696981, 1.940327, 18.605692], [2.10879, 4.371226, 19.00581], [0.696981, -1.684727, 19.921226], [2.10879, 0.599334, 20.554629], [0.696981, 2.985345, 21.175423], [2.10879, 5.308832, 21.767718], [0.696981, 1.181334, 0.428872], [2.10879, 3.50482, 1.021167], [0.696981, 5.890831, 1.641961], [2.10879, 8.174893, 2.275364], [0.696981, 2.118939, 3.190781], [2.10879, 4.549839, 3.590899], [0.696981, 6.312944, 5.324033], [2.10879, 0.261165, 4.860111], [0.696981, 2.576846, 16.02574], [2.10879, 4.871409, 15.406802], [0.696981, -1.206397, 14.759712], [2.10879, 1.113511, 14.11714], [0.696981, 3.477314, 13.383515], [2.10879, 5.834682, 12.773413], [0.696981, -0.284554, 12.097152], [2.10879, 2.055143, 11.438552], [0.696981, 4.435023, 10.758039], [2.10879, 6.774719, 10.099438], [0.696981, 0.655483, 9.423177], [2.10879, 3.012851, 8.813076], [0.696981, 5.376655, 8.079451], [2.10879, 7.696562, 7.436878], [0.696981, 1.618757, 6.789789], [2.10879, 3.913319, 6.170851], [3.5206, 6.229001, 17.336479], [4.932409, 0.177222, 16.872557], [3.5206, 1.940327, 18.605692], [4.932409, 4.371226, 19.00581], [3.5206, -1.684727, 19.921226], [4.932409, 0.599334, 20.554629], [3.5206, 2.985345, 21.175423], [4.932409, 5.308832, 21.767718], [3.5206, 1.181334, 0.428872], [4.932409, 3.50482, 1.021167], [3.5206, 5.890831, 1.641961], [4.932409, 8.174893, 2.275364], [3.5206, 2.118939, 3.190781], [4.932409, 4.549839, 3.590899], [3.5206, 6.312944, 5.324033], [4.932409, 0.261165, 4.860111], [3.5206, 2.576846, 16.02574], [4.932409, 4.871409, 15.406802], [3.5206, -1.206397, 14.759712], [4.932409, 1.113511, 14.11714], [3.5206, 3.477314, 13.383515], [4.932409, 5.834682, 12.773413], [3.5206, -0.284554, 12.097152], [4.932409, 2.055143, 11.438552], [3.5206, 4.435023, 10.758039], [4.932409, 6.774719, 10.099438], [3.5206, 0.655483, 9.423177], [4.932409, 3.012851, 8.813076], [3.5206, 5.376655, 8.079451], [4.932409, 7.696562, 7.436878], [3.5206, 1.618757, 6.789789], [4.932409, 3.913319, 6.170851], [6.344218, 6.229001, 17.336479], [7.756028, 0.177222, 16.872557], [6.344218, 1.940327, 18.605692], [7.756028, 4.371226, 19.00581], [6.344218, -1.684727, 19.921226], [7.756028, 0.599334, 20.554629], [6.344218, 2.985345, 21.175423], [7.756028, 5.308832, 21.767718], [6.344218, 1.181334, 0.428872], [7.756028, 3.50482, 1.021167], [6.344218, 5.890831, 1.641961], [7.756028, 8.174893, 2.275364], [6.344218, 2.118939, 3.190781], [7.756028, 4.549839, 3.590899], [6.344218, 6.312944, 5.324033], [7.756028, 0.261165, 4.860111], [6.344218, 2.576846, 16.02574], [7.756028, 4.871409, 15.406802], [6.344218, -1.206397, 14.759712], [7.756028, 1.113511, 14.11714], [6.344218, 3.477314, 13.383515], [7.756028, 5.834682, 12.773413], [6.344218, -0.284554, 12.097152], [7.756028, 2.055143, 11.438552], [6.344218, 4.435023, 10.758039], [7.756028, 6.774719, 10.099438], [6.344218, 0.655483, 9.423177], [7.756028, 3.012851, 8.813076], [6.344218, 5.376655, 8.079451], [7.756028, 7.696562, 7.436878], [6.344218, 1.618757, 6.789789], [7.756028, 3.913319, 6.170851]]}}, {"cell": "Σ9(221) tilt boundary with one Rh", "site": "in place of one Al, with the grains slid, 10 neighbours at 2.52–2.76 Å and the next at 3.92", "energy_from_the_grain_eV": -0.344, "k_mesh": [6, 6, 2], "energy_eV": -57751.31223848655, "stress_GPa": [[1.1858, -0.0, -0.0], [-0.0, 0.7883, -0.3136], [-0.0, -0.3136, 0.5711]], "total_site_moment_bohr_magnetons": 0.0, "start_made_by": "relaxation in the learned potential PET-OMat", "start_angstrom": {"symbols": ["Al", "Al", "Al", "Al", "Al", "Al", "Al", "Al", "Al", "Al", "Al", "Al", "Al", "Al", "Al", "Al", "Al", "Al", "Al", "Al", "Al", "Al", "Al", "Al", "Al", "Al", "Al", "Al", "Al", "Al", "Al", "Rh", "Al", "Al", "Al", "Al", "Al", "Al", "Al", "Al", "Al", "Al", "Al", "Al", "Al", "Al", "Al", "Al", "Al", "Al", "Al", "Al", "Al", "Al", "Al", "Al", "Al", "Al", "Al", "Al", "Al", "Al", "Al", "Al", "Al", "Al", "Al", "Al", "Al", "Al", "Al", "Al", "Al", "Al", "Al", "Al", "Al", "Al", "Al", "Al", "Al", "Al", "Al", "Al", "Al", "Al", "Al", "Al", "Al", "Al", "Al", "Al", "Al", "Al", "Al", "Al"], "cell": [[8.470856, 0.0, 0.0], [0.0, 8.470856, 0.0], [0.0, -1.976533, 22.169873]], "positions": [[0.697686, 6.751871, 17.475713], [2.109735, 0.549922, 16.752143], [0.69893, 1.877001, 18.72983], [2.109735, 4.299936, 18.283083], [0.703084, -2.489955, 20.038998], [2.109735, -0.032277, 20.363121], [0.703165, 2.293035, 21.363676], [2.109735, 4.57297, 22.006195], [0.705451, 0.485828, 0.423892], [2.109735, 2.803982, 1.072122], [0.715574, 5.122555, 1.947699], [2.109735, 7.481035, 2.44888], [0.697596, 1.446534, 3.055153], [2.109735, 3.660333, 3.958656], [0.74277, 6.10437, 4.75974], [2.109735, 0.070481, 4.966603], [0.6988, 2.963275, 16.128311], [2.109735, 5.313487, 15.52017], [0.702097, -0.83403, 14.758846], [2.109735, 1.548255, 14.135302], [0.699499, 3.920001, 13.485904], [2.109735, 6.222634, 12.771277], [0.702731, 0.160694, 12.124464], [2.109735, 2.532134, 11.484739], [0.704529, 4.839889, 10.706812], [2.109735, 7.2252, 10.14935], [0.694006, 1.187739, 9.462075], [2.109735, 3.433699, 8.673267], [0.737683, 5.870679, 8.049794], [2.109735, 8.289616, 7.590447], [0.732715, 2.078843, 6.431502], [2.109735, 4.442118, 6.335347], [3.521784, 6.751871, 17.475713], [4.931617, 0.548215, 16.750956], [3.52054, 1.877001, 18.72983], [4.932612, 4.300449, 18.285282], [3.516386, -2.489955, 20.038998], [4.93194, -0.038328, 20.340394], [3.516305, 2.293035, 21.363676], [4.924235, 4.577819, 21.976401], [3.514019, 0.485828, 0.423892], [4.93319, 2.793916, 1.031523], [3.503896, 5.122555, 1.947699], [4.920488, 7.486782, 2.408757], [3.521874, 1.446534, 3.055153], [4.964484, 3.678839, 3.729954], [3.4767, 6.10437, 4.75974], [4.929583, 0.034332, 4.977648], [3.52067, 2.963275, 16.128311], [4.932418, 5.311611, 15.519822], [3.517373, -0.83403, 14.758846], [4.931764, 1.545045, 14.141719], [3.519971, 3.920001, 13.485904], [4.925973, 6.230982, 12.799135], [3.516739, 0.160694, 12.124464], [4.933133, 2.52743, 11.496707], [3.514941, 4.839889, 10.706812], [4.924524, 7.20945, 10.188397], [3.525464, 1.187739, 9.462075], [4.95874, 3.410711, 8.78914], [3.481787, 5.870679, 8.049794], [4.919183, 8.180786, 7.589221], [3.486755, 2.078843, 6.431502], [4.887067, 4.384603, 6.272191], [6.345163, 6.751396, 17.475699], [7.758709, 0.548215, 16.750956], [6.345163, 1.876609, 18.720102], [7.757714, 4.300449, 18.285282], [6.345163, -2.490714, 20.039886], [7.758386, -0.038328, 20.340394], [6.345163, 2.296146, 21.337911], [7.766091, 4.577819, 21.976401], [6.345163, 0.47877, 0.419666], [7.757136, 2.793916, 1.031523], [6.345163, 5.157037, 1.843133], [7.769838, 7.486782, 2.408757], [6.345163, 1.404713, 3.039713], [7.725842, 3.678839, 3.729954], [6.345163, 6.081331, 4.622022], [7.760743, 0.034332, 4.977648], [6.345163, 2.963315, 16.128774], [7.757908, 5.311611, 15.519822], [6.345163, -0.834485, 14.760853], [7.758561, 1.545045, 14.141719], [6.345163, 3.919028, 13.493623], [7.764353, 6.230982, 12.799135], [6.345163, 0.160693, 12.130543], [7.757193, 2.52743, 11.496707], [6.345163, 4.85878, 10.777243], [7.765802, 7.20945, 10.188397], [6.345163, 1.124347, 9.46915], [7.731586, 3.410711, 8.78914], [6.345163, 5.830569, 8.116292], [7.771143, 8.180786, 7.589221], [6.345163, 1.988944, 6.540267], [7.803259, 4.384603, 6.272191]]}, "relaxed_by_dft_angstrom": {"symbols": ["Al", "Al", "Al", "Al", "Al", "Al", "Al", "Al", "Al", "Al", "Al", "Al", "Al", "Al", "Al", "Al", "Al", "Al", "Al", "Al", "Al", "Al", "Al", "Al", "Al", "Al", "Al", "Al", "Al", "Al", "Al", "Rh", "Al", "Al", "Al", "Al", "Al", "Al", "Al", "Al", "Al", "Al", "Al", "Al", "Al", "Al", "Al", "Al", "Al", "Al", "Al", "Al", "Al", "Al", "Al", "Al", "Al", "Al", "Al", "Al", "Al", "Al", "Al", "Al", "Al", "Al", "Al", "Al", "Al", "Al", "Al", "Al", "Al", "Al", "Al", "Al", "Al", "Al", "Al", "Al", "Al", "Al", "Al", "Al", "Al", "Al", "Al", "Al", "Al", "Al", "Al", "Al", "Al", "Al", "Al", "Al"], "cell": [[8.470856, 0.0, 0.0], [0.0, 8.470856, 0.0], [0.0, -1.976533, 22.169873]], "positions": [[0.699602, 6.749845, 17.458798], [2.109735, 0.564382, 16.797702], [0.700036, 1.892163, 18.745123], [2.109735, 4.314036, 18.226034], [0.703975, -2.50508, 20.024918], [2.109735, -0.064555, 20.394219], [0.704925, 2.297172, 21.368392], [2.109735, 4.581288, 21.997128], [0.703436, 0.478251, 0.424645], [2.109735, 2.802612, 1.059566], [0.713276, 5.140256, 1.922572], [2.109735, 7.487756, 2.457958], [0.694784, 1.42851, 3.068117], [2.109735, 3.644157, 3.942073], [0.744636, 6.117465, 4.671331], [2.109735, 0.115647, 4.979314], [0.697883, 2.954819, 16.134269], [2.109735, 5.298274, 15.50964], [0.701303, -0.820002, 14.770151], [2.109735, 1.544961, 14.143523], [0.700406, 3.911201, 13.473695], [2.109735, 6.235985, 12.786531], [0.702237, 0.154047, 12.122773], [2.109735, 2.51573, 11.469296], [0.703372, 4.853541, 10.738218], [2.109735, 7.227161, 10.148797], [0.698045, 1.167381, 9.443145], [2.109735, 3.449041, 8.691749], [0.73772, 5.846756, 8.073935], [2.109735, 8.244268, 7.575557], [0.730143, 2.108397, 6.499331], [2.109735, 4.463962, 6.321502], [3.519868, 6.749845, 17.458798], [4.932818, 0.560674, 16.799855], [3.519434, 1.892163, 18.745123], [4.929747, 4.313232, 18.227852], [3.515495, -2.50508, 20.024918], [4.929787, -0.071873, 20.368238], [3.514545, 2.297172, 21.368392], [4.92701, 4.583846, 21.972618], [3.516034, 0.478251, 0.424645], [4.935212, 2.793582, 1.013184], [3.506194, 5.140256, 1.922572], [4.925825, 7.485311, 2.431497], [3.524686, 1.42851, 3.068117], [4.962178, 3.661627, 3.712925], [3.474834, 6.117465, 4.671331], [4.931509, 0.074966, 4.994981], [3.521587, 2.954819, 16.134269], [4.932021, 5.296123, 15.512], [3.518167, -0.820002, 14.770151], [4.929331, 1.541499, 14.150185], [3.519064, 3.911201, 13.473695], [4.92879, 6.243298, 12.808077], [3.517233, 0.154047, 12.122773], [4.932008, 2.507293, 11.485976], [3.516098, 4.853541, 10.738218], [4.9269, 7.211414, 10.174313], [3.521425, 1.167381, 9.443145], [4.953997, 3.417222, 8.808622], [3.48175, 5.846756, 8.073935], [4.924326, 8.151062, 7.581622], [3.489327, 2.108397, 6.499331], [4.86494, 4.409986, 6.259208], [6.345163, 6.745852, 17.455244], [7.757508, 0.560674, 16.799855], [6.345163, 1.896704, 18.738829], [7.760579, 4.313232, 18.227852], [6.345163, -2.511668, 20.024045], [7.760539, -0.071873, 20.368238], [6.345163, 2.303587, 21.346023], [7.763316, 4.583846, 21.972618], [6.345163, 0.47444, 0.415788], [7.755114, 2.793582, 1.013184], [6.345163, 5.158087, 1.836984], [7.7645, 7.485311, 2.431497], [6.345163, 1.389143, 3.041159], [7.728148, 3.661627, 3.712925], [6.345163, 6.098937, 4.571781], [7.758817, 0.074966, 4.994981], [6.345163, 2.952058, 16.139314], [7.758305, 5.296123, 15.512], [6.345163, -0.823166, 14.771228], [7.760995, 1.541499, 14.150185], [6.345163, 3.913624, 13.480777], [7.761536, 6.243298, 12.808077], [6.345163, 0.150945, 12.126937], [7.758318, 2.507293, 11.485976], [6.345163, 4.861221, 10.787035], [7.763426, 7.211414, 10.174313], [6.345163, 1.109355, 9.466764], [7.736329, 3.417222, 8.808622], [6.345163, 5.815906, 8.117981], [7.766, 8.151062, 7.581622], [6.345163, 2.034253, 6.603289], [7.825386, 4.409986, 6.259208]]}}, {"cell": "Σ9(221) tilt boundary with one Rh", "site": "interstitial, with like sites only 2.82 Å apart, 9 neighbours at 2.42–2.79 Å and the next at 3.68", "energy_from_the_grain_eV": -0.067, "k_mesh": [6, 6, 2], "energy_eV": -58291.43683493109, "stress_GPa": [[0.2502, -0.0303, 0.5845], [-0.0303, -0.43, 0.0267], [0.5845, 0.0267, -0.9294]], "total_site_moment_bohr_magnetons": 0.0, "start_made_by": "relaxation in the learned potential PET-OMat", "start_angstrom": {"symbols": ["Al", "Al", "Al", "Al", "Al", "Al", "Al", "Al", "Al", "Al", "Al", "Al", "Al", "Al", "Al", "Al", "Al", "Al", "Al", "Al", "Al", "Al", "Al", "Al", "Al", "Al", "Al", "Al", "Al", "Al", "Al", "Al", "Al", "Al", "Al", "Al", "Al", "Al", "Al", "Al", "Al", "Al", "Al", "Al", "Al", "Al", "Al", "Al", "Al", "Al", "Al", "Al", "Al", "Al", "Al", "Al", "Al", "Al", "Al", "Al", "Al", "Al", "Al", "Al", "Al", "Al", "Al", "Al", "Al", "Al", "Al", "Al", "Al", "Al", "Al", "Al", "Al", "Al", "Al", "Al", "Al", "Al", "Al", "Al", "Al", "Al", "Al", "Al", "Al", "Al", "Al", "Al", "Al", "Al", "Al", "Al", "Rh"], "cell": [[8.470856, 0.0, 0.0], [0.0, 8.470856, 0.0], [0.0, -1.976533, 22.169873]], "positions": [[1.092213, 6.038893, 17.335359], [2.232707, 0.133454, 16.857927], [0.462673, 1.844705, 18.635973], [1.762585, 4.306887, 19.395103], [0.375532, -1.652001, 19.797015], [1.878177, 0.654182, 20.58349], [0.448706, 2.941027, 21.263197], [1.874794, 5.350296, 21.856983], [0.492849, 1.173124, 0.420003], [1.907208, 3.494803, 1.065495], [0.505108, 5.910395, 1.66383], [1.894717, 8.199098, 2.31793], [0.579823, 2.144285, 3.230216], [1.982778, 4.576389, 3.602376], [0.694566, 6.316537, 5.343617], [2.122839, 0.25718, 4.874521], [1.049457, 2.761217, 16.173289], [2.262984, 4.993951, 15.087254], [0.854289, -1.195209, 14.760303], [2.225884, 1.120474, 14.118951], [0.836519, 3.457984, 13.383749], [2.262501, 5.875206, 12.627029], [0.829249, -0.285366, 12.074473], [2.232569, 2.045239, 11.435517], [0.810721, 4.421445, 10.742947], [2.217698, 6.782192, 10.04268], [0.794285, 0.654481, 9.410223], [2.199282, 3.00742, 8.807528], [0.773339, 5.362459, 8.064134], [2.17454, 7.693806, 7.427976], [0.748996, 1.610179, 6.789542], [2.182321, 3.892778, 6.158273], [3.928796, 6.531151, 17.507406], [5.170504, 0.233971, 16.725967], [3.325441, 1.975743, 18.547147], [4.779607, 4.352745, 19.14464], [3.197146, -1.609689, 20.018044], [4.697237, 0.654467, 20.570058], [3.320137, 2.963229, 21.253359], [4.709487, 5.323357, 21.785187], [3.322784, 1.198238, 0.473904], [4.744841, 3.49758, 1.063005], [3.334163, 5.914101, 1.654726], [4.727972, 8.185664, 2.301395], [3.409107, 2.147174, 3.247257], [4.806197, 4.580808, 3.599836], [3.518173, 6.314025, 5.34702], [4.946245, 0.250412, 4.870512], [3.813674, 2.384016, 15.893339], [5.057494, 4.857045, 15.595295], [3.695355, -1.160209, 14.733746], [5.15895, 1.096294, 14.01872], [3.697334, 3.445556, 13.325234], [5.070604, 5.809019, 12.815023], [3.666899, -0.276727, 12.08376], [5.078166, 2.05293, 11.404146], [3.646096, 4.427614, 10.730398], [5.042521, 6.762908, 10.101275], [3.624212, 0.656008, 9.418477], [5.025897, 3.008262, 8.793268], [3.599602, 5.364761, 8.062017], [4.998825, 7.689188, 7.444474], [3.577194, 1.610258, 6.792066], [5.00698, 3.895352, 6.153059], [6.726273, 6.313405, 17.367588], [7.953186, 0.181393, 16.745069], [6.183586, 1.889324, 18.625987], [7.526033, 4.288069, 19.084769], [6.003007, -1.66756, 19.865854], [7.508396, 0.585572, 20.615304], [6.136222, 2.977722, 21.21316], [7.534967, 5.339887, 21.752604], [6.130067, 1.17182, 0.434325], [7.550161, 3.484351, 1.088681], [6.164182, 5.906529, 1.641464], [7.543905, 8.193544, 2.285642], [6.229951, 2.141259, 3.23921], [7.62559, 4.58087, 3.611897], [6.340534, 6.317942, 5.346989], [7.770285, 0.253043, 4.862568], [6.681985, 2.579759, 16.066514], [7.900629, 4.90049, 15.379549], [6.506823, -1.245344, 14.741546], [7.931225, 1.13063, 14.098141], [6.488906, 3.483241, 13.422484], [7.902389, 5.82303, 12.75288], [6.502898, -0.305987, 12.069128], [7.877896, 2.05711, 11.421172], [6.460556, 4.42798, 10.758398], [7.866974, 6.759911, 10.079596], [6.44774, 0.646985, 9.409618], [7.843345, 3.008956, 8.801241], [6.419867, 5.363276, 8.070805], [7.82005, 7.689145, 7.436096], [6.399496, 1.609242, 6.785311], [7.829532, 3.895597, 6.160065], [3.044783, 4.236152, 17.287345]]}, "relaxed_by_dft_angstrom": {"symbols": ["Al", "Al", "Al", "Al", "Al", "Al", "Al", "Al", "Al", "Al", "Al", "Al", "Al", "Al", "Al", "Al", "Al", "Al", "Al", "Al", "Al", "Al", "Al", "Al", "Al", "Al", "Al", "Al", "Al", "Al", "Al", "Al", "Al", "Al", "Al", "Al", "Al", "Al", "Al", "Al", "Al", "Al", "Al", "Al", "Al", "Al", "Al", "Al", "Al", "Al", "Al", "Al", "Al", "Al", "Al", "Al", "Al", "Al", "Al", "Al", "Al", "Al", "Al", "Al", "Al", "Al", "Al", "Al", "Al", "Al", "Al", "Al", "Al", "Al", "Al", "Al", "Al", "Al", "Al", "Al", "Al", "Al", "Al", "Al", "Al", "Al", "Al", "Al", "Al", "Al", "Al", "Al", "Al", "Al", "Al", "Al", "Rh"], "cell": [[8.470856, 0.0, 0.0], [0.0, 8.470856, 0.0], [0.0, -1.976533, 22.169873]], "positions": [[1.067333, 6.080391, 17.342034], [2.252836, 0.145332, 16.846598], [0.468092, 1.897943, 18.638741], [1.742401, 4.334366, 19.381979], [0.366431, -1.670047, 19.837524], [1.868856, 0.63777, 20.575466], [0.437652, 2.938105, 21.27448], [1.865521, 5.339968, 21.861945], [0.480194, 1.175503, 0.424395], [1.901384, 3.488992, 1.061549], [0.490902, 5.901339, 1.682385], [1.878828, 8.196499, 2.319218], [0.563444, 2.130472, 3.22885], [1.967744, 4.553117, 3.607517], [0.708131, 6.309729, 5.338549], [2.132823, 0.246691, 4.875642], [1.041731, 2.720577, 16.130948], [2.267604, 4.98074, 15.132112], [0.859112, -1.187777, 14.748048], [2.251631, 1.128588, 14.104414], [0.847071, 3.475345, 13.374705], [2.27068, 5.874789, 12.65292], [0.84563, -0.278098, 12.072779], [2.246073, 2.056218, 11.426896], [0.824513, 4.430256, 10.740556], [2.230015, 6.78218, 10.049373], [0.804611, 0.654749, 9.410405], [2.20989, 3.009158, 8.805121], [0.786289, 5.364542, 8.064743], [2.182015, 7.692032, 7.427382], [0.761009, 1.608913, 6.7863], [2.198022, 3.894557, 6.164585], [3.909808, 6.505052, 17.447649], [5.168602, 0.235652, 16.760178], [3.327286, 1.970064, 18.569966], [4.736609, 4.362448, 19.14664], [3.191092, -1.635976, 19.980179], [4.694634, 0.630387, 20.578782], [3.303973, 2.961361, 21.272459], [4.69126, 5.321183, 21.79899], [3.307786, 1.189344, 0.45957], [4.735599, 3.491484, 1.061156], [3.319864, 5.905837, 1.67702], [4.707213, 8.190188, 2.302438], [3.389081, 2.133009, 3.240963], [4.792365, 4.553727, 3.604925], [3.531958, 6.306088, 5.335453], [4.953988, 0.244247, 4.869353], [3.823552, 2.404601, 15.911152], [5.063022, 4.854496, 15.544777], [3.705536, -1.163628, 14.72015], [5.159404, 1.104884, 14.03616], [3.70239, 3.464076, 13.328614], [5.084847, 5.827783, 12.785134], [3.68072, -0.272051, 12.075394], [5.085295, 2.059359, 11.409418], [3.656701, 4.43727, 10.731158], [5.057104, 6.769743, 10.089324], [3.631609, 0.658149, 9.415587], [5.034201, 3.009815, 8.795601], [3.6123, 5.365526, 8.060758], [5.005598, 7.688615, 7.437323], [3.587095, 1.609205, 6.787692], [5.02451, 3.893799, 6.156872], [6.702499, 6.31496, 17.350451], [7.954749, 0.192396, 16.777857], [6.176937, 1.911901, 18.636364], [7.495421, 4.313472, 19.08934], [6.004272, -1.68393, 19.872461], [7.505621, 0.589694, 20.60006], [6.119908, 2.971611, 21.229675], [7.514403, 5.323573, 21.774947], [6.11899, 1.172643, 0.432762], [7.544554, 3.485189, 1.083224], [6.14633, 5.903021, 1.663792], [7.530375, 8.19238, 2.2861], [6.21203, 2.12279, 3.230021], [7.610709, 4.553818, 3.613937], [6.352645, 6.309177, 5.337262], [7.77907, 0.246312, 4.864772], [6.681722, 2.592665, 16.06978], [7.916959, 4.904675, 15.368775], [6.516278, -1.224819, 14.732119], [7.937086, 1.139118, 14.098483], [6.496255, 3.490415, 13.404494], [7.909354, 5.834717, 12.744436], [6.511641, -0.294389, 12.067819], [7.889712, 2.063271, 11.419947], [6.473022, 4.434478, 10.753746], [7.881519, 6.766039, 10.07828], [6.458119, 0.649579, 9.41049], [7.854567, 3.009211, 8.801051], [6.434803, 5.363552, 8.069036], [7.828816, 7.689467, 7.435252], [6.409589, 1.60812, 6.78459], [7.844185, 3.895513, 6.162381], [3.005382, 4.210806, 17.318962]]}}, {"cell": "Σ9(221) tilt boundary with one Rh", "site": "interstitial, with like sites only 2.82 Å apart, 10 neighbours at 2.42–2.95 Å and the next at 3.93", "energy_from_the_grain_eV": -0.047, "k_mesh": [6, 6, 2], "energy_eV": -58291.43472722801, "stress_GPa": [[0.4416, 0.2148, -0.0027], [0.2148, 0.0882, -0.0433], [-0.0027, -0.0433, -0.6409]], "total_site_moment_bohr_magnetons": 0.0, "start_made_by": "relaxation in the learned potential PET-OMat", "start_angstrom": {"symbols": ["Al", "Al", "Al", "Al", "Al", "Al", "Al", "Al", "Al", "Al", "Al", "Al", "Al", "Al", "Al", "Al", "Al", "Al", "Al", "Al", "Al", "Al", "Al", "Al", "Al", "Al", "Al", "Al", "Al", "Al", "Al", "Al", "Al", "Al", "Al", "Al", "Al", "Al", "Al", "Al", "Al", "Al", "Al", "Al", "Al", "Al", "Al", "Al", "Al", "Al", "Al", "Al", "Al", "Al", "Al", "Al", "Al", "Al", "Al", "Al", "Al", "Al", "Al", "Al", "Al", "Al", "Al", "Al", "Al", "Al", "Al", "Al", "Al", "Al", "Al", "Al", "Al", "Al", "Al", "Al", "Al", "Al", "Al", "Al", "Al", "Al", "Al", "Al", "Al", "Al", "Al", "Al", "Al", "Al", "Al", "Al", "Rh"], "cell": [[8.470856, 0.0, 0.0], [0.0, 8.470856, 0.0], [0.0, -1.976533, 22.169873]], "positions": [[0.788292, 6.532626, 17.341602], [2.000523, 0.436089, 16.431427], [0.715418, 1.457826, 18.660634], [2.054614, 4.076479, 18.70639], [0.767777, -1.946346, 19.986186], [1.986871, 0.406478, 20.863581], [0.656228, 2.764424, 21.098237], [2.066964, 4.998174, 21.880509], [0.665842, 0.868306, 0.507247], [2.107286, 3.306621, 1.110875], [0.685637, 5.603503, 1.729337], [2.096323, 7.865742, 2.407923], [0.694124, 1.914232, 3.069785], [2.10727, 4.286623, 3.672756], [0.697645, 6.405694, 5.049062], [2.116294, 0.381118, 4.904278], [0.656241, 2.799625, 16.238649], [2.07692, 5.017698, 15.428732], [0.665907, -1.074327, 14.679161], [2.108029, 1.349862, 14.016933], [0.686962, 3.639115, 13.433621], [2.101703, 5.981764, 12.774994], [0.690816, -0.098748, 12.088479], [2.109471, 2.243113, 11.415555], [0.698039, 4.600678, 10.778355], [2.11125, 6.961153, 10.134975], [0.6984, 0.81882, 9.407548], [2.112448, 3.181609, 8.83333], [0.698632, 5.574634, 8.134012], [2.111573, 7.83397, 7.414694], [0.700887, 1.808955, 6.800686], [2.1128, 4.16509, 6.266477], [3.58686, 6.126872, 17.3361], [4.786204, 0.162244, 16.890654], [3.53662, 1.836236, 18.655297], [5.015029, 4.150748, 18.714514], [3.575896, -2.324666, 20.015474], [4.782595, 0.174587, 20.410339], [3.521652, 2.776129, 21.188101], [4.97547, 5.007598, 21.935755], [3.520069, 0.848181, 0.476285], [4.918944, 3.231847, 0.92922], [3.521222, 5.608405, 1.731007], [4.925119, 7.86489, 2.440387], [3.522788, 1.90827, 3.04486], [4.932256, 4.247689, 3.618762], [3.527185, 6.40434, 5.028428], [4.935446, 0.386074, 4.918595], [3.527368, 2.8004, 16.136075], [4.977037, 5.028802, 15.37306], [3.520302, -1.095824, 14.709112], [4.919102, 1.290491, 14.193854], [3.525965, 3.644926, 13.427592], [4.929668, 5.990247, 12.748071], [3.524787, -0.099835, 12.106865], [4.932141, 2.224861, 11.459484], [3.52276, 4.60068, 10.777214], [4.932941, 6.961298, 10.124879], [3.524161, 0.820878, 9.413741], [4.935807, 3.177942, 8.839034], [3.526609, 5.572594, 8.130028], [4.935475, 7.833922, 7.415901], [3.524185, 1.809284, 6.804989], [4.936129, 4.166439, 6.238543], [6.414133, 6.376038, 17.347181], [7.625508, 0.310778, 16.648604], [6.37503, 1.710377, 18.654867], [7.818574, 4.223587, 18.671324], [6.404648, -2.091688, 19.992088], [7.615147, 0.300213, 20.646718], [6.321021, 2.744551, 21.158366], [7.768187, 5.013466, 21.870406], [6.328823, 0.860054, 0.483002], [7.73863, 3.27335, 1.00688], [6.35116, 5.596042, 1.734343], [7.742287, 7.862333, 2.434194], [6.344429, 1.902727, 3.047255], [7.751464, 4.258336, 3.645593], [6.345207, 6.402129, 5.008014], [7.75723, 0.381569, 4.916925], [6.320683, 2.770654, 16.16566], [7.771223, 5.037568, 15.441575], [6.321353, -1.080192, 14.708611], [7.741226, 1.322217, 14.125741], [6.352365, 3.628168, 13.425332], [7.741701, 5.982148, 12.759452], [6.341731, -0.095271, 12.106411], [7.755496, 2.228599, 11.439555], [6.344108, 4.595351, 10.774934], [7.75281, 6.958716, 10.128246], [6.344348, 0.820907, 9.41486], [7.758695, 3.178391, 8.838204], [6.34404, 5.570701, 8.12816], [7.755987, 7.833536, 7.417202], [6.347402, 1.813816, 6.803755], [7.759764, 4.168887, 6.254816], [2.619839, -0.462382, 18.666567]]}, "relaxed_by_dft_angstrom": {"symbols": ["Al", "Al", "Al", "Al", "Al", "Al", "Al", "Al", "Al", "Al", "Al", "Al", "Al", "Al", "Al", "Al", "Al", "Al", "Al", "Al", "Al", "Al", "Al", "Al", "Al", "Al", "Al", "Al", "Al", "Al", "Al", "Al", "Al", "Al", "Al", "Al", "Al", "Al", "Al", "Al", "Al", "Al", "Al", "Al", "Al", "Al", "Al", "Al", "Al", "Al", "Al", "Al", "Al", "Al", "Al", "Al", "Al", "Al", "Al", "Al", "Al", "Al", "Al", "Al", "Al", "Al", "Al", "Al", "Al", "Al", "Al", "Al", "Al", "Al", "Al", "Al", "Al", "Al", "Al", "Al", "Al", "Al", "Al", "Al", "Al", "Al", "Al", "Al", "Al", "Al", "Al", "Al", "Al", "Al", "Al", "Al", "Rh"], "cell": [[8.470856, 0.0, 0.0], [0.0, 8.470856, 0.0], [0.0, -1.976533, 22.169873]], "positions": [[0.780376, 6.509697, 17.33481], [2.011384, 0.43248, 16.499477], [0.702635, 1.506842, 18.671583], [2.065183, 4.075875, 18.661526], [0.765879, -1.974535, 19.984495], [1.995673, 0.389854, 20.839122], [0.657722, 2.770886, 21.118284], [2.079795, 5.010332, 21.888294], [0.668171, 0.876938, 0.516607], [2.103367, 3.30169, 1.097347], [0.689665, 5.621272, 1.716754], [2.101294, 7.865872, 2.437167], [0.695527, 1.91263, 3.099377], [2.106721, 4.30665, 3.654882], [0.698011, 6.422945, 5.079533], [2.11387, 0.394431, 4.914732], [0.663558, 2.790143, 16.21643], [2.087887, 5.014361, 15.418022], [0.666905, -1.063552, 14.689679], [2.107793, 1.340886, 14.033581], [0.693561, 3.642495, 13.424055], [2.103771, 5.989256, 12.766298], [0.692688, -0.107411, 12.084798], [2.106588, 2.234237, 11.414585], [0.694525, 4.600271, 10.773876], [2.109342, 6.950285, 10.116286], [0.696436, 0.808958, 9.408552], [2.110154, 3.180123, 8.830448], [0.696835, 5.558071, 8.110923], [2.108368, 7.821103, 7.411526], [0.698345, 1.799761, 6.808627], [2.111485, 4.136008, 6.25022], [3.595236, 6.163071, 17.317304], [4.803704, 0.201819, 16.879546], [3.526107, 1.814314, 18.667403], [5.013122, 4.1452, 18.658095], [3.585298, -2.314497, 20.004986], [4.793184, 0.177926, 20.45512], [3.523217, 2.773134, 21.189292], [4.971213, 5.012134, 21.928375], [3.516624, 0.859619, 0.500956], [4.919239, 3.252602, 0.947223], [3.525779, 5.619578, 1.723746], [4.930074, 7.867368, 2.450281], [3.522759, 1.911282, 3.082343], [4.930547, 4.267476, 3.616812], [3.526893, 6.423533, 5.069046], [4.934129, 0.395683, 4.921826], [3.530381, 2.78647, 16.144613], [4.97277, 5.012606, 15.377692], [3.518072, -1.084169, 14.706654], [4.922514, 1.297402, 14.175217], [3.528703, 3.642901, 13.417757], [4.931986, 5.993048, 12.757146], [3.52367, -0.105435, 12.097758], [4.931758, 2.219389, 11.450556], [3.520938, 4.60283, 10.771998], [4.929936, 6.950303, 10.109704], [3.521787, 0.810788, 9.410998], [4.932452, 3.176386, 8.836508], [3.520771, 5.557532, 8.107349], [4.933125, 7.820498, 7.408307], [3.523465, 1.799365, 6.809862], [4.933767, 4.144125, 6.233315], [6.408256, 6.390634, 17.339979], [7.650386, 0.321296, 16.69417], [6.362709, 1.701399, 18.667942], [7.806988, 4.204887, 18.625635], [6.398934, -2.091088, 19.984416], [7.633864, 0.291143, 20.643786], [6.326372, 2.761769, 21.156517], [7.762791, 5.029787, 21.869178], [6.321561, 0.877984, 0.49511], [7.737636, 3.279641, 1.004143], [6.35073, 5.607488, 1.726757], [7.746801, 7.866819, 2.444827], [6.344533, 1.905183, 3.077404], [7.756523, 4.276827, 3.629308], [6.345337, 6.419343, 5.040447], [7.756272, 0.391841, 4.920054], [6.330374, 2.768839, 16.171878], [7.764375, 5.032747, 15.436902], [6.319234, -1.064405, 14.714159], [7.744465, 1.319469, 14.125998], [6.353707, 3.62791, 13.416345], [7.74444, 5.990626, 12.763785], [6.340702, -0.104434, 12.102234], [7.758315, 2.221471, 11.43906], [6.343767, 4.596459, 10.771477], [7.75243, 6.946622, 10.112563], [6.344749, 0.809477, 9.415501], [7.757893, 3.177015, 8.836821], [6.34177, 5.557056, 8.108836], [7.751278, 7.820016, 7.407859], [6.343948, 1.802529, 6.812035], [7.757442, 4.143888, 6.241871], [2.563908, -0.500547, 18.666409]]}}, {"cell": "clean Σ5(100) twist boundary", "dft_version": "0.2.0", "k_mesh": [6, 6, 3], "energy_eV": -54036.166328164334, "stress_GPa": [[-0.0822, -0.0, -0.0], [-0.0, -0.0822, -0.0], [-0.0, -0.0, 0.0607]], "total_site_moment_bohr_magnetons": 0.0, "start_made_by": "relaxation in the learned potential PET-OMat", "start_angstrom": {"symbols": ["Al", "Al", "Al", "Al", "Al", "Al", "Al", "Al", "Al", "Al", "Al", "Al", "Al", "Al", "Al", "Al", "Al", "Al", "Al", "Al", "Al", "Al", "Al", "Al", "Al", "Al", "Al", "Al", "Al", "Al", "Al", "Al", "Al", "Al", "Al", "Al", "Al", "Al", "Al", "Al", "Al", "Al", "Al", "Al", "Al", "Al", "Al", "Al", "Al", "Al", "Al", "Al", "Al", "Al", "Al", "Al", "Al", "Al", "Al", "Al", "Al", "Al", "Al", "Al", "Al", "Al", "Al", "Al", "Al", "Al", "Al", "Al", "Al", "Al", "Al", "Al", "Al", "Al", "Al", "Al", "Al", "Al", "Al", "Al", "Al", "Al", "Al", "Al", "Al", "Al", "Al", "Al", "Al", "Al", "Al", "Al", "Al", "Al", "Al", "Al"], "cell": [[8.470856, -2.823619, 0.0], [2.823619, 8.470856, 0.0], [0.0, 0.0, 20.58118]], "positions": [[8.517348, 2.844556, 16.66995], [2.781932, 2.82742, 16.66995], [2.834589, 5.615518, 16.66995], [8.473259, -2.81125, 16.311256], [8.464691, 0.056458, 16.66995], [9.920621, 4.264508, 18.564726], [4.254542, 4.212245, 18.564726], [7.044739, 1.459731, 18.564726], [1.37866, 1.407468, 18.564726], [9.885069, 1.424179, 18.669781], [8.473259, -2.81125, 0.010575], [8.441166, 0.01329, 0.010575], [8.47418, 2.868081, 0.010575], [2.8251, 2.803895, 0.010575], [2.858114, 5.658686, 0.010575], [1.37866, 1.407468, 2.037605], [9.885069, 1.424179, 1.93255], [9.920621, 4.264508, 2.037605], [4.254542, 4.212245, 2.037605], [7.044739, 1.459731, 2.037605], [2.781932, 2.82742, 3.932381], [2.834589, 5.615518, 3.932381], [5.64964, 2.835988, 4.291075], [8.464691, 0.056458, 3.932381], [8.517348, 2.844556, 3.932381], [3.141691, 6.536823, 14.222971], [8.15759, -0.864847, 14.222971], [7.596043, 3.151658, 14.222971], [9.885069, 1.424179, 14.581665], [3.703238, 2.520319, 14.222971], [7.943236, 1.160232, 12.328196], [1.678159, 2.305965, 12.328196], [9.621122, 3.366012, 12.328196], [3.356045, 4.511744, 12.328196], [5.64964, 2.835988, 12.22314], [9.885069, 1.424179, 10.301166], [3.654588, 2.527399, 10.301166], [3.13461, 6.488174, 10.301166], [8.16467, -0.816198, 10.301166], [7.644692, 3.144577, 10.301166], [3.356045, 4.511744, 8.274135], [8.473259, -2.81125, 8.379191], [7.943236, 1.160232, 8.274135], [1.678159, 2.305965, 8.274135], [9.621122, 3.366012, 8.274135], [8.15759, -0.864847, 6.37936], [7.596043, 3.151658, 6.37936], [9.885069, 1.424179, 6.020666], [3.703238, 2.520319, 6.37936], [3.141691, 6.536823, 6.37936], [2.870111, 0.020937, 16.66995], [8.42917, 5.651039, 16.66995], [5.658208, -0.03172, 16.66995], [5.64964, 2.835988, 16.311256], [5.641073, 5.703696, 16.66995], [4.273384, 1.44089, 18.564726], [7.078161, -1.434993, 18.564726], [4.22112, 7.106969, 18.564726], [7.025897, 4.231086, 18.564726], [4.237831, -1.39944, 18.669781], [5.64964, 2.835988, 0.010575], [5.617548, 5.660528, 0.010575], [2.826943, 0.044462, 0.010575], [8.472338, 5.627514, 0.010575], [5.681733, 0.011448, 0.010575], [7.025897, 4.231086, 2.037605], [4.237831, -1.39944, 1.93255], [4.273384, 1.44089, 2.037605], [7.078161, -1.434993, 2.037605], [4.22112, 7.106969, 2.037605], [8.42917, 5.651039, 3.932381], [5.658208, -0.03172, 3.932381], [0.002403, 0.012369, 4.291075], [5.641073, 5.703696, 3.932381], [2.870111, 0.020937, 3.932381], [5.96531, 0.889586, 14.222971], [5.333971, 4.782391, 14.222971], [1.948805, 0.328039, 14.222971], [4.237831, -1.39944, 14.581665], [9.350475, 5.343937, 14.222971], [5.119617, 6.80747, 12.328196], [7.325396, 5.129583, 12.328196], [3.973885, 0.542393, 12.328196], [6.179664, -1.135494, 12.328196], [0.002403, 0.012369, 12.22314], [4.237831, -1.39944, 10.301166], [9.301826, 5.351018, 10.301166], [5.958229, 0.840936, 10.301166], [5.341052, 4.83104, 10.301166], [1.997455, 0.320958, 10.301166], [6.179664, -1.135494, 8.274135], [5.64964, 2.835988, 8.379191], [5.119617, 6.80747, 8.274135], [7.325396, 5.129583, 8.274135], [3.973885, 0.542393, 8.274135], [5.333971, 4.782391, 6.37936], [1.948805, 0.328039, 6.37936], [4.237831, -1.39944, 6.020666], [9.350475, 5.343937, 6.37936], [5.96531, 0.889586, 6.37936]]}, "relaxed_by_dft_angstrom": {"symbols": ["Al", "Al", "Al", "Al", "Al", "Al", "Al", "Al", "Al", "Al", "Al", "Al", "Al", "Al", "Al", "Al", "Al", "Al", "Al", "Al", "Al", "Al", "Al", "Al", "Al", "Al", "Al", "Al", "Al", "Al", "Al", "Al", "Al", "Al", "Al", "Al", "Al", "Al", "Al", "Al", "Al", "Al", "Al", "Al", "Al", "Al", "Al", "Al", "Al", "Al", "Al", "Al", "Al", "Al", "Al", "Al", "Al", "Al", "Al", "Al", "Al", "Al", "Al", "Al", "Al", "Al", "Al", "Al", "Al", "Al", "Al", "Al", "Al", "Al", "Al", "Al", "Al", "Al", "Al", "Al", "Al", "Al", "Al", "Al", "Al", "Al", "Al", "Al", "Al", "Al", "Al", "Al", "Al", "Al", "Al", "Al", "Al", "Al", "Al", "Al"], "cell": [[8.470856, -2.823619, 0.0], [2.823619, 8.470856, 0.0], [0.0, 0.0, 20.58118]], "positions": [[8.516892, 2.835387, 16.662314], [2.782389, 2.836589, 16.662314], [2.825421, 5.615974, 16.662314], [8.473259, -2.811249, 16.359196], [8.47386, 0.056002, 16.662314], [9.909725, 4.260943, 18.573908], [4.250977, 4.223141, 18.573908], [7.048304, 1.448835, 18.573908], [1.389556, 1.411033, 18.573908], [9.885068, 1.424179, 18.658242], [8.473259, -2.811249, 0.010576], [8.453695, 0.012795, 0.010576], [8.473685, 2.855552, 0.010576], [2.825596, 2.816424, 0.010576], [2.845586, 5.659181, 0.010576], [1.389556, 1.411033, 2.028423], [9.885068, 1.424179, 1.944089], [9.909725, 4.260943, 2.028423], [4.250977, 4.223141, 2.028423], [7.048304, 1.448835, 2.028423], [2.782389, 2.836589, 3.940017], [2.825421, 5.615974, 3.940017], [5.64964, 2.835988, 4.243135], [8.47386, 0.056002, 3.940017], [8.516892, 2.835387, 3.940017], [3.134082, 6.541959, 14.230607], [8.165199, -0.869983, 14.230607], [7.590907, 3.144048, 14.230607], [9.885068, 1.424179, 14.533725], [3.708374, 2.527928, 14.230607], [7.933846, 1.153654, 12.319013], [1.684737, 2.296575, 12.319013], [9.614544, 3.375401, 12.319013], [3.365435, 4.518322, 12.319013], [5.64964, 2.835988, 12.234679], [9.885068, 1.424179, 10.301166], [3.66171, 2.53772, 10.301166], [3.12429, 6.495295, 10.301166], [8.174991, -0.823319, 10.301166], [7.637571, 3.134256, 10.301166], [3.365435, 4.518322, 8.283318], [8.473259, -2.811249, 8.367652], [7.933846, 1.153654, 8.283318], [1.684737, 2.296575, 8.283318], [9.614544, 3.375401, 8.283318], [8.165199, -0.869983, 6.371724], [7.590907, 3.144048, 6.371724], [9.885068, 1.424179, 6.068606], [3.708374, 2.527928, 6.371724], [3.134082, 6.541959, 6.371724], [2.869654, 0.011768, 16.662314], [8.429627, 5.660208, 16.662314], [5.649039, -0.031263, 16.662314], [5.64964, 2.835988, 16.359196], [5.650242, 5.703239, 16.662314], [4.262487, 1.437325, 18.573908], [7.074596, -1.424096, 18.573908], [4.224685, 7.096072, 18.573908], [7.036793, 4.234651, 18.573908], [4.237831, -1.39944, 18.658242], [5.64964, 2.835988, 0.010576], [5.630077, 5.660033, 0.010576], [2.826447, 0.031933, 0.010576], [8.472833, 5.640043, 0.010576], [5.669204, 0.011943, 0.010576], [7.036793, 4.234651, 2.028423], [4.237831, -1.39944, 1.944089], [4.262487, 1.437325, 2.028423], [7.074596, -1.424096, 2.028423], [4.224685, 7.096072, 2.028423], [8.429627, 5.660208, 3.940017], [5.649039, -0.031263, 3.940017], [0.002403, 0.01237, 4.243135], [5.650242, 5.703239, 3.940017], [2.869654, 0.011768, 3.940017], [5.957701, 0.894722, 14.230607], [5.34158, 4.777254, 14.230607], [1.943669, 0.32043, 14.230607], [4.237831, -1.39944, 14.533725], [9.355611, 5.351546, 14.230607], [5.110227, 6.800892, 12.319013], [7.331974, 5.120194, 12.319013], [3.967307, 0.551783, 12.319013], [6.189053, -1.128916, 12.319013], [0.002403, 0.01237, 12.234679], [4.237831, -1.39944, 10.301166], [9.308947, 5.361338, 10.301166], [5.947909, 0.848057, 10.301166], [5.351372, 4.823919, 10.301166], [1.990334, 0.310638, 10.301166], [6.189053, -1.128916, 8.283318], [5.64964, 2.835988, 8.367652], [5.110227, 6.800892, 8.283318], [7.331974, 5.120194, 8.283318], [3.967307, 0.551783, 8.283318], [5.34158, 4.777254, 6.371724], [1.943669, 0.32043, 6.371724], [4.237831, -1.39944, 6.068606], [9.355611, 5.351546, 6.371724], [5.957701, 0.894722, 6.371724]]}}, {"cell": "Σ5(100) twist boundary with one Rh", "site": "in place of one Al, 0.5 Å from site 1, with like sites only 2.62 Å apart, 9 neighbours at 2.53–2.64 Å and the next at 3.62", "energy_from_the_grain_eV": -0.373, "k_mesh": [6, 6, 3], "energy_eV": -59913.57271002288, "stress_GPa": [[0.3277, 0.0095, -0.4665], [0.0095, 0.289, 0.188], [-0.4665, 0.188, 0.3699]], "total_site_moment_bohr_magnetons": 0.0, "start_made_by": "relaxation in the learned potential PET-OMat", "start_angstrom": {"symbols": ["Al", "Al", "Al", "Al", "Al", "Al", "Al", "Al", "Al", "Al", "Al", "Al", "Al", "Al", "Al", "Al", "Al", "Al", "Al", "Al", "Al", "Al", "Al", "Al", "Al", "Al", "Al", "Al", "Al", "Al", "Al", "Al", "Al", "Al", "Al", "Al", "Al", "Al", "Al", "Al", "Al", "Al", "Al", "Al", "Al", "Al", "Rh", "Al", "Al", "Al", "Al", "Al", "Al", "Al", "Al", "Al", "Al", "Al", "Al", "Al", "Al", "Al", "Al", "Al", "Al", "Al", "Al", "Al", "Al", "Al", "Al", "Al", "Al", "Al", "Al", "Al", "Al", "Al", "Al", "Al", "Al", "Al", "Al", "Al", "Al", "Al", "Al", "Al", "Al", "Al", "Al", "Al", "Al", "Al", "Al", "Al", "Al", "Al", "Al", "Al"], "cell": [[8.470856, -2.823619, 0.0], [2.823619, 8.470856, 0.0], [0.0, 0.0, 20.58118]], "positions": [[8.396069, 2.895424, 16.693871], [2.671873, 2.893328, 16.65183], [2.65798, 5.688512, 16.699863], [8.429782, -2.755914, 16.396564], [8.306845, 0.125311, 16.604121], [9.746835, 4.340754, 18.606252], [4.094972, 4.302116, 18.578294], [6.893861, 1.520151, 18.594866], [1.230816, 1.495323, 18.569277], [9.710695, 1.477344, 18.659463], [8.286987, -2.736, 0.027566], [8.270958, 0.091715, 0.023863], [8.280774, 2.935247, 0.037007], [2.625678, 2.91558, 0.034559], [2.633119, 5.734168, 0.023354], [1.19631, 1.511849, 2.037445], [9.629864, 1.5223, 2.028136], [9.648989, 4.329148, 2.072149], [4.00204, 4.342289, 2.033549], [6.873008, 1.561726, 2.066243], [2.518835, 2.912532, 4.004199], [2.519866, 5.721257, 3.95296], [5.327442, 2.928086, 3.997159], [8.22556, 0.135929, 4.005821], [8.157684, 2.994029, 4.322087], [3.309551, 6.465901, 14.282212], [8.336709, -0.944878, 14.200794], [7.701249, 3.077931, 14.200175], [9.966756, 1.418885, 14.505435], [3.802981, 2.464982, 14.272041], [8.094367, 1.063563, 12.322123], [1.850144, 2.216486, 12.277332], [9.794266, 3.322268, 12.355923], [3.528273, 4.450905, 12.323583], [5.772675, 2.740312, 12.253447], [10.084461, 1.367519, 10.314389], [3.835763, 2.47059, 10.266675], [3.353327, 6.402755, 10.287805], [8.357989, -0.945036, 10.277836], [7.828054, 3.053316, 10.390018], [3.661404, 4.433314, 8.177173], [8.617973, -2.934084, 8.298228], [8.134378, 1.022454, 8.348519], [1.898186, 2.259172, 8.257496], [9.901004, 3.293805, 8.340637], [8.368237, -1.005936, 6.363021], [7.904943, 3.037946, 6.83378], [9.895763, 1.487766, 6.158972], [3.869489, 2.45157, 6.271691], [3.469807, 6.404983, 6.279203], [2.755535, 0.070946, 16.692949], [8.323496, 5.715063, 16.648741], [5.487077, 0.04353, 16.703503], [5.598683, 2.891762, 16.391816], [5.487752, 5.77115, 16.61233], [4.103055, 1.522548, 18.607443], [6.923252, -1.34667, 18.577205], [4.068375, 7.160909, 18.58828], [6.882228, 4.31897, 18.572768], [4.07422, -1.348624, 18.660637], [5.478446, 2.929768, 0.027792], [5.443083, 5.727096, 0.026216], [2.629578, 0.102713, 0.003156], [8.287155, 5.724002, 0.027798], [5.479474, 0.090403, 0.032308], [6.845512, 4.328896, 2.097292], [4.006753, -1.346201, 1.961147], [4.033568, 1.516227, 1.982454], [6.880775, -1.32422, 2.033823], [3.994999, 7.171503, 2.02813], [8.245142, 5.808992, 3.946525], [5.411915, 0.093188, 3.919042], [-0.128319, 0.086109, 4.162291], [5.359587, 5.796259, 4.030712], [2.682371, 0.076741, 3.914878], [6.113369, 0.816777, 14.280272], [5.50216, 4.712344, 14.20873], [2.062757, 0.250652, 14.196765], [4.317845, -1.399025, 14.506378], [9.470318, 5.295259, 14.27957], [5.274288, 6.731739, 12.291757], [7.496956, 5.081371, 12.325464], [4.122882, 0.499829, 12.311305], [6.353278, -1.188198, 12.323948], [0.161184, -0.090202, 12.230503], [4.429377, -1.43044, 10.28709], [9.491263, 5.301218, 10.311859], [6.14562, 0.768687, 10.290048], [5.563712, 4.709872, 10.291518], [2.168708, 0.224172, 10.223062], [6.380812, -1.189294, 8.158251], [5.87036, 2.729075, 8.34868], [5.357266, 6.660841, 8.248715], [7.585117, 5.046878, 8.351076], [4.227701, 0.519497, 8.209599], [5.86908, 4.514851, 6.2501], [2.117107, 0.23432, 6.429234], [4.394338, -1.371879, 6.136473], [9.425222, 5.077547, 6.228956], [6.401206, 1.074915, 6.137289]]}, "relaxed_by_dft_angstrom": {"symbols": ["Al", "Al", "Al", "Al", "Al", "Al", "Al", "Al", "Al", "Al", "Al", "Al", "Al", "Al", "Al", "Al", "Al", "Al", "Al", "Al", "Al", "Al", "Al", "Al", "Al", "Al", "Al", "Al", "Al", "Al", "Al", "Al", "Al", "Al", "Al", "Al", "Al", "Al", "Al", "Al", "Al", "Al", "Al", "Al", "Al", "Al", "Rh", "Al", "Al", "Al", "Al", "Al", "Al", "Al", "Al", "Al", "Al", "Al", "Al", "Al", "Al", "Al", "Al", "Al", "Al", "Al", "Al", "Al", "Al", "Al", "Al", "Al", "Al", "Al", "Al", "Al", "Al", "Al", "Al", "Al", "Al", "Al", "Al", "Al", "Al", "Al", "Al", "Al", "Al", "Al", "Al", "Al", "Al", "Al", "Al", "Al", "Al", "Al", "Al", "Al"], "cell": [[8.470856, -2.823619, 0.0], [2.823619, 8.470856, 0.0], [0.0, 0.0, 20.58118]], "positions": [[8.375995, 2.893912, 16.709952], [2.661406, 2.885922, 16.647036], [2.65163, 5.683867, 16.689468], [8.384577, -2.756967, 16.402093], [8.293428, 0.132011, 16.612099], [9.743495, 4.33552, 18.59989], [4.087808, 4.296928, 18.570944], [6.879075, 1.516466, 18.596458], [1.220787, 1.495665, 18.574592], [9.710975, 1.47702, 18.658374], [8.286746, -2.734827, 0.025682], [8.270424, 0.091702, 0.023748], [8.286925, 2.93386, 0.030922], [2.635188, 2.907213, 0.025606], [2.641939, 5.728963, 0.02584], [1.20021, 1.50948, 2.033197], [9.652426, 1.513868, 2.012219], [9.682349, 4.330508, 2.068171], [4.029992, 4.320201, 2.039535], [6.872315, 1.546239, 2.058341], [2.560765, 2.901603, 3.98447], [2.572432, 5.701248, 3.938579], [5.3921, 2.925879, 4.08205], [8.236368, 0.126062, 3.994537], [8.223115, 2.968963, 4.22689], [3.319839, 6.479724, 14.282495], [8.338704, -0.943087, 14.213839], [7.721369, 3.081909, 14.210898], [9.985193, 1.407968, 14.509157], [3.817147, 2.469623, 14.268753], [8.107556, 1.070691, 12.324602], [1.85369, 2.226497, 12.286718], [9.793843, 3.327544, 12.349324], [3.531874, 4.455949, 12.328981], [5.793885, 2.744031, 12.258515], [10.071787, 1.370576, 10.30638], [3.832942, 2.480627, 10.281309], [3.339674, 6.406394, 10.291089], [8.348112, -0.931276, 10.286617], [7.824655, 3.055574, 10.373069], [3.614496, 4.442582, 8.195162], [8.622593, -2.93152, 8.313202], [8.122246, 1.056851, 8.323248], [1.86931, 2.256656, 8.264856], [9.848216, 3.292231, 8.312383], [8.35224, -1.009072, 6.364481], [7.878579, 3.045247, 6.749402], [9.897299, 1.457919, 6.11689], [3.845127, 2.465226, 6.297357], [3.449475, 6.430938, 6.292104], [2.729664, 0.072697, 16.703212], [8.308236, 5.705444, 16.643659], [5.475295, 0.039969, 16.694802], [5.564474, 2.894558, 16.397542], [5.478304, 5.779043, 16.615971], [4.097771, 1.518226, 18.602942], [6.911877, -1.35125, 18.571032], [4.055005, 7.156537, 18.59372], [6.873834, 4.317747, 18.576867], [4.070636, -1.34887, 18.659627], [5.475541, 2.923633, 0.028199], [5.443927, 5.725292, 0.023451], [2.637841, 0.104431, 0.009608], [8.29339, 5.715904, 0.024785], [5.486448, 0.083816, 0.02429], [6.85159, 4.322537, 2.084223], [4.029582, -1.341245, 1.951443], [4.059374, 1.519937, 1.994129], [6.887938, -1.335699, 2.037966], [4.014212, 7.170609, 2.023158], [8.260095, 5.795753, 3.943394], [5.429877, 0.091415, 3.919368], [-0.12626, 0.069112, 4.187941], [5.396373, 5.803559, 4.020354], [2.691013, 0.087792, 3.896907], [6.134815, 0.826369, 14.284665], [5.505553, 4.709856, 14.217562], [2.083309, 0.256966, 14.190544], [4.339151, -1.413705, 14.50618], [9.470724, 5.296675, 14.274269], [5.280267, 6.729183, 12.29263], [7.49569, 5.070433, 12.325573], [4.136227, 0.497823, 12.313326], [6.356499, -1.189017, 12.329943], [0.16392, -0.076195, 12.22994], [4.434933, -1.442921, 10.286026], [9.483572, 5.290906, 10.306559], [6.144011, 0.773001, 10.297292], [5.551722, 4.722681, 10.29948], [2.173216, 0.234868, 10.262275], [6.371249, -1.194277, 8.177745], [5.867836, 2.743862, 8.353241], [5.348294, 6.684987, 8.255965], [7.56518, 5.031082, 8.329844], [4.208224, 0.522409, 8.228083], [5.793194, 4.568947, 6.301775], [2.123564, 0.25218, 6.414603], [4.391828, -1.367744, 6.10431], [9.425881, 5.098551, 6.253716], [6.353011, 1.031584, 6.189223]]}}, {"cell": "Σ5(100) twist boundary with one Rh", "site": "in place of one Al, 0.1 Å from site 3, with like sites only 2.79 Å apart, 12 neighbours at 2.63–2.88 Å and the next at 4.01", "energy_from_the_grain_eV": -0.091, "k_mesh": [6, 6, 3], "energy_eV": -59913.287815043266, "stress_GPa": [[0.2859, -0.0315, 0.038], [-0.0315, 0.3273, -0.0164], [0.038, -0.0164, 0.4515]], "total_site_moment_bohr_magnetons": 0.0, "start_made_by": "relaxation in the learned potential PET-OMat", "start_angstrom": {"symbols": ["Al", "Al", "Al", "Al", "Al", "Al", "Al", "Al", "Al", "Al", "Al", "Al", "Al", "Al", "Al", "Al", "Al", "Al", "Al", "Al", "Al", "Al", "Al", "Al", "Al", "Al", "Al", "Al", "Al", "Al", "Al", "Al", "Al", "Al", "Al", "Al", "Al", "Al", "Al", "Al", "Al", "Al", "Rh", "Al", "Al", "Al", "Al", "Al", "Al", "Al", "Al", "Al", "Al", "Al", "Al", "Al", "Al", "Al", "Al", "Al", "Al", "Al", "Al", "Al", "Al", "Al", "Al", "Al", "Al", "Al", "Al", "Al", "Al", "Al", "Al", "Al", "Al", "Al", "Al", "Al", "Al", "Al", "Al", "Al", "Al", "Al", "Al", "Al", "Al", "Al", "Al", "Al", "Al", "Al", "Al", "Al", "Al", "Al", "Al", "Al"], "cell": [[8.470856, -2.823619, 0.0], [2.823619, 8.470856, 0.0], [0.0, 0.0, 20.58118]], "positions": [[8.528871, 2.835306, 16.657981], [2.793388, 2.838211, 16.667088], [2.843448, 5.616544, 16.65767], [8.478156, -2.813008, 16.356186], [8.48871, 0.055494, 16.664038], [9.924941, 4.258109, 18.579393], [4.264736, 4.22268, 18.582375], [7.063174, 1.448791, 18.581326], [1.403503, 1.408702, 18.580668], [9.900523, 1.42522, 18.667006], [8.487925, -2.812846, 0.024787], [8.472785, 0.011674, 0.024475], [8.490586, 2.852356, 0.026587], [2.840532, 2.813728, 0.026488], [2.862012, 5.658605, 0.025666], [1.412568, 1.406692, 2.050962], [9.902294, 1.422841, 1.969584], [9.923182, 4.257459, 2.049219], [4.268808, 4.218456, 2.044096], [7.068565, 1.447536, 2.051962], [2.799619, 2.830841, 3.977951], [2.840568, 5.602227, 3.960581], [5.660516, 2.825212, 4.274574], [8.498624, 0.044536, 3.950619], [8.527528, 2.839485, 3.971716], [3.110733, 6.557287, 14.217787], [8.160653, -0.864568, 14.2263], [7.574213, 3.155586, 14.228978], [9.881363, 1.430949, 14.522968], [3.697209, 2.53655, 14.222088], [7.920112, 1.160996, 12.32692], [1.66677, 2.308554, 12.295689], [9.583538, 3.382103, 12.297628], [3.35452, 4.525323, 12.309853], [5.647056, 2.833807, 12.210554], [9.839671, 1.430836, 10.28321], [3.648303, 2.552587, 10.270492], [3.091869, 6.492872, 10.288592], [8.162585, -0.773048, 10.252791], [7.630179, 3.097841, 10.264005], [3.401062, 4.536559, 8.30002], [8.460097, -2.813316, 8.373425], [7.909233, 1.175028, 8.141453], [1.609775, 2.382281, 8.266613], [9.570453, 3.304871, 8.272615], [8.12897, -0.83344, 6.384653], [7.580041, 3.13233, 6.394565], [9.816793, 1.427028, 6.126918], [3.700136, 2.546556, 6.418228], [3.10735, 6.530282, 6.39105], [2.881786, 0.011642, 16.660933], [8.443053, 5.66061, 16.670016], [5.664339, -0.031727, 16.663696], [5.650511, 2.83123, 16.353969], [5.668801, 5.698524, 16.668664], [4.276681, 1.436866, 18.580426], [7.088947, -1.423635, 18.583009], [4.240099, 7.093985, 18.579712], [7.052003, 4.231772, 18.58366], [4.253732, -1.397145, 18.667189], [5.664317, 2.83225, 0.027971], [5.648752, 5.659181, 0.02444], [2.843616, 0.03104, 0.021851], [8.487653, 5.638383, 0.024407], [5.686545, 0.011765, 0.02771], [7.056573, 4.232235, 2.050717], [4.255678, -1.395109, 1.965256], [4.282712, 1.432046, 2.061949], [7.091305, -1.424033, 2.048608], [4.242387, 7.094584, 2.045838], [8.44499, 5.673485, 3.961491], [5.684137, -0.025087, 3.987657], [0.001359, -0.014547, 4.255523], [5.666468, 5.69895, 3.954044], [2.884888, 0.005837, 3.978595], [5.938042, 0.893341, 14.222782], [5.32135, 4.785972, 14.230163], [1.94099, 0.328384, 14.226619], [4.236027, -1.407329, 14.529315], [9.345941, 5.364059, 14.224068], [5.090585, 6.812866, 12.310048], [7.321144, 5.133822, 12.316131], [3.953901, 0.561628, 12.306557], [6.196925, -1.112585, 12.286302], [-0.017277, 0.022119, 12.212643], [4.233025, -1.384794, 10.300289], [9.287765, 5.354467, 10.270053], [5.961153, 0.858271, 10.273076], [5.356117, 4.818459, 10.297619], [1.963757, 0.34793, 10.283671], [6.20136, -1.089278, 8.299305], [5.687996, 2.811394, 8.372346], [5.093584, 6.81343, 8.284245], [7.315189, 5.144709, 8.289707], [3.9292, 0.554711, 8.294492], [5.357436, 4.768702, 6.381976], [1.900671, 0.359553, 6.389415], [4.259078, -1.377625, 6.09972], [9.347102, 5.35929, 6.405144], [5.9496, 0.905233, 6.421457]]}, "relaxed_by_dft_angstrom": {"symbols": ["Al", "Al", "Al", "Al", "Al", "Al", "Al", "Al", "Al", "Al", "Al", "Al", "Al", "Al", "Al", "Al", "Al", "Al", "Al", "Al", "Al", "Al", "Al", "Al", "Al", "Al", "Al", "Al", "Al", "Al", "Al", "Al", "Al", "Al", "Al", "Al", "Al", "Al", "Al", "Al", "Al", "Al", "Rh", "Al", "Al", "Al", "Al", "Al", "Al", "Al", "Al", "Al", "Al", "Al", "Al", "Al", "Al", "Al", "Al", "Al", "Al", "Al", "Al", "Al", "Al", "Al", "Al", "Al", "Al", "Al", "Al", "Al", "Al", "Al", "Al", "Al", "Al", "Al", "Al", "Al", "Al", "Al", "Al", "Al", "Al", "Al", "Al", "Al", "Al", "Al", "Al", "Al", "Al", "Al", "Al", "Al", "Al", "Al", "Al", "Al"], "cell": [[8.470856, -2.823619, 0.0], [2.823619, 8.470856, 0.0], [0.0, 0.0, 20.58118]], "positions": [[8.530166, 2.832366, 16.65795], [2.794615, 2.83487, 16.665616], [2.843356, 5.614721, 16.656969], [8.47617, -2.81517, 16.358985], [8.49041, 0.053967, 16.666899], [9.926913, 4.256963, 18.579392], [4.267572, 4.218809, 18.580234], [7.0661, 1.447038, 18.580063], [1.405367, 1.406078, 18.578932], [9.902569, 1.424036, 18.66471], [8.489246, -2.815534, 0.021736], [8.473758, 0.010065, 0.020281], [8.49248, 2.850571, 0.02532], [2.843257, 2.812377, 0.022687], [2.86448, 5.656318, 0.023673], [1.414187, 1.406382, 2.046202], [9.903475, 1.422537, 1.962495], [9.926818, 4.256278, 2.047319], [4.275128, 4.218176, 2.034989], [7.069987, 1.444982, 2.04559], [2.813037, 2.830283, 3.959738], [2.849457, 5.601614, 3.948577], [5.672173, 2.826377, 4.270375], [8.504388, 0.046784, 3.947867], [8.532757, 2.834546, 3.970969], [3.107291, 6.558363, 14.21691], [8.159756, -0.866082, 14.231696], [7.570082, 3.155806, 14.232959], [9.876619, 1.431293, 14.527551], [3.695521, 2.536626, 14.222226], [7.917503, 1.161049, 12.33441], [1.66225, 2.311694, 12.301147], [9.58454, 3.374719, 12.301792], [3.354928, 4.521577, 12.309117], [5.649701, 2.832781, 12.215125], [9.834869, 1.42547, 10.278554], [3.647382, 2.54825, 10.279924], [3.094842, 6.489494, 10.300405], [8.155349, -0.776209, 10.259946], [7.634332, 3.103277, 10.264422], [3.393659, 4.533858, 8.298838], [8.453804, -2.824205, 8.373041], [7.877281, 1.179795, 8.187021], [1.607023, 2.373101, 8.274068], [9.572031, 3.309193, 8.278239], [8.125875, -0.818177, 6.394331], [7.588359, 3.126321, 6.405543], [9.827241, 1.425604, 6.107334], [3.692071, 2.551046, 6.409519], [3.099631, 6.523318, 6.384025], [2.881914, 0.010626, 16.662683], [8.442985, 5.65823, 16.668855], [5.667668, -0.033966, 16.66516], [5.653258, 2.82915, 16.357344], [5.670053, 5.695648, 16.668594], [4.277916, 1.43425, 18.57986], [7.092056, -1.42522, 18.581888], [4.241539, 7.09153, 18.578025], [7.054408, 4.22878, 18.582249], [4.258223, -1.39975, 18.66574], [5.667474, 2.830772, 0.023422], [5.65178, 5.658138, 0.021475], [2.845936, 0.030894, 0.020154], [8.490036, 5.637623, 0.024666], [5.689941, 0.011229, 0.024659], [7.060323, 4.22747, 2.046459], [4.25916, -1.398657, 1.962179], [4.287443, 1.431096, 2.056972], [7.096006, -1.426153, 2.046178], [4.242153, 7.095134, 2.042234], [8.445188, 5.670558, 3.956048], [5.684928, -0.027645, 3.982709], [0.002134, -0.00743, 4.254019], [5.670268, 5.695135, 3.947243], [2.882739, 0.005089, 3.969077], [5.938088, 0.891719, 14.226215], [5.317175, 4.782081, 14.231206], [1.943123, 0.331194, 14.228838], [4.235702, -1.406835, 14.531193], [9.34296, 5.359615, 14.224195], [5.094496, 6.811179, 12.320529], [7.322739, 5.131861, 12.318119], [3.952235, 0.562688, 12.311357], [6.191952, -1.109939, 12.29469], [-0.018922, 0.020465, 12.221324], [4.234319, -1.372834, 10.30414], [9.288501, 5.359929, 10.281929], [5.968079, 0.866875, 10.267203], [5.35847, 4.826406, 10.305046], [1.957509, 0.341689, 10.296548], [6.194393, -1.077776, 8.29794], [5.677109, 2.827632, 8.373301], [5.090518, 6.816546, 8.283701], [7.318753, 5.161751, 8.289245], [3.912005, 0.563192, 8.28898], [5.359844, 4.772408, 6.379398], [1.888373, 0.36583, 6.380064], [4.245986, -1.369864, 6.090998], [9.343596, 5.36472, 6.40295], [5.947897, 0.914077, 6.422152]]}}, {"cell": "Σ5(100) twist boundary with one Rh", "site": "interstitial, with like sites only 2.73 Å apart, 9 neighbours at 2.39–2.73 Å and the next at 3.44", "energy_from_the_grain_eV": 0.062, "k_mesh": [6, 6, 3], "energy_eV": -60453.515973067, "stress_GPa": [[-0.7056, -0.0294, 0.5563], [-0.0294, -0.738, -0.219], [0.5563, -0.219, -0.8184]], "total_site_moment_bohr_magnetons": 0.0, "start_made_by": "relaxation in the learned potential PET-OMat", "start_angstrom": {"symbols": ["Al", "Al", "Al", "Al", "Al", "Al", "Al", "Al", "Al", "Al", "Al", "Al", "Al", "Al", "Al", "Al", "Al", "Al", "Al", "Al", "Al", "Al", "Al", "Al", "Al", "Al", "Al", "Al", "Al", "Al", "Al", "Al", "Al", "Al", "Al", "Al", "Al", "Al", "Al", "Al", "Al", "Al", "Al", "Al", "Al", "Al", "Al", "Al", "Al", "Al", "Al", "Al", "Al", "Al", "Al", "Al", "Al", "Al", "Al", "Al", "Al", "Al", "Al", "Al", "Al", "Al", "Al", "Al", "Al", "Al", "Al", "Al", "Al", "Al", "Al", "Al", "Al", "Al", "Al", "Al", "Al", "Al", "Al", "Al", "Al", "Al", "Al", "Al", "Al", "Al", "Al", "Al", "Al", "Al", "Al", "Al", "Al", "Al", "Al", "Al", "Rh"], "cell": [[8.470856, -2.823619, 0.0], [2.823619, 8.470856, 0.0], [0.0, 0.0, 20.58118]], "positions": [[8.40596, 2.918566, 16.662721], [2.610411, 2.884223, 16.612819], [2.662221, 5.715196, 16.690579], [8.434076, -2.742775, 16.364229], [8.264931, 0.150876, 16.595073], [9.790742, 4.355759, 18.613284], [4.101498, 4.287121, 18.564394], [6.931295, 1.511706, 18.617324], [1.204769, 1.497232, 18.545495], [9.745118, 1.487413, 18.652701], [8.372525, -2.746046, 0.038722], [8.335517, 0.079779, 0.042042], [8.354816, 2.920207, 0.025898], [2.681213, 2.890179, 0.03116], [2.714705, 5.712504, 0.014319], [1.28186, 1.47503, 2.054464], [9.769854, 1.470839, 1.959282], [9.8085, 4.322166, 2.024329], [4.143975, 4.280745, 2.039059], [6.945453, 1.506501, 2.037069], [2.701567, 2.881317, 3.955627], [2.713393, 5.667572, 3.914248], [5.621909, 2.873714, 4.219324], [8.355165, 0.11161, 3.983247], [8.441691, 2.881672, 3.922736], [3.368494, 6.483949, 14.278412], [8.669088, -0.746623, 14.086291], [7.628744, 3.015147, 14.171217], [9.994424, 1.56052, 14.504109], [3.748131, 2.519474, 14.238489], [8.060168, 1.118776, 12.212841], [1.918976, 2.228182, 12.139601], [9.762495, 3.297285, 12.2471], [3.505161, 4.479168, 12.293044], [5.750514, 2.783845, 12.173137], [10.013924, 1.370268, 10.234125], [3.818331, 2.484513, 10.212576], [3.241087, 6.432459, 10.269478], [8.286589, -0.908672, 10.300625], [7.758481, 3.08739, 10.250642], [3.470743, 4.469069, 8.234112], [8.562387, -2.880176, 8.348035], [8.04032, 1.098761, 8.267934], [1.788523, 2.245278, 8.262813], [9.726495, 3.342696, 8.255801], [8.270789, -0.924113, 6.383523], [7.671068, 3.101113, 6.383031], [9.931187, 1.426056, 6.074383], [3.784507, 2.472543, 6.324952], [3.251285, 6.491704, 6.327197], [2.716493, 0.060851, 16.697826], [8.261257, 5.695394, 16.768928], [5.415529, 0.150989, 16.820956], [5.56506, 2.903528, 16.388648], [5.474564, 5.746549, 16.622266], [4.058856, 1.545552, 18.641868], [6.926139, -1.336551, 18.658358], [4.107504, 7.156226, 18.6058], [6.878852, 4.279857, 18.599456], [4.092168, -1.347536, 18.706465], [5.527231, 2.898698, 0.033287], [5.496058, 5.706306, 0.020882], [2.692376, 0.100861, 0.032823], [8.341772, 5.694647, 0.049574], [5.532092, 0.080147, 0.053731], [6.927756, 4.294897, 2.050204], [4.112904, -1.362297, 1.960911], [4.150563, 1.503956, 2.029059], [6.970636, -1.366335, 2.045461], [4.122362, 7.145513, 2.030381], [8.352172, 5.699711, 3.958415], [5.530055, 0.018762, 3.913162], [-0.028113, 0.051002, 4.222596], [5.532339, 5.754683, 3.981604], [2.789268, 0.056418, 3.925728], [5.981697, 0.960881, 14.250398], [5.488839, 4.692177, 14.194803], [2.106031, 0.270814, 14.168283], [4.133653, -1.461002, 14.526531], [9.460162, 4.933312, 14.318847], [5.251997, 6.736167, 12.268856], [7.468101, 5.032686, 12.275883], [4.112779, 0.511377, 12.26203], [6.353354, -1.232542, 12.501211], [0.148782, -0.084027, 12.231738], [4.380503, -1.44288, 10.303767], [9.429702, 5.321937, 10.312223], [6.079855, 0.768444, 10.287722], [5.476815, 4.775396, 10.262498], [2.113633, 0.233485, 10.246131], [6.297287, -1.178169, 8.273939], [5.763262, 2.764345, 8.330517], [5.220948, 6.74551, 8.27232], [7.446562, 5.082791, 8.277805], [4.08225, 0.500483, 8.24405], [5.457069, 4.72128, 6.380882], [2.014322, 0.270123, 6.385735], [4.283648, -1.402147, 6.076134], [9.430254, 5.309032, 6.337135], [6.075949, 0.836743, 6.32565], [6.577802, -1.262903, 15.180743]]}, "relaxed_by_dft_angstrom": {"symbols": ["Al", "Al", "Al", "Al", "Al", "Al", "Al", "Al", "Al", "Al", "Al", "Al", "Al", "Al", "Al", "Al", "Al", "Al", "Al", "Al", "Al", "Al", "Al", "Al", "Al", "Al", "Al", "Al", "Al", "Al", "Al", "Al", "Al", "Al", "Al", "Al", "Al", "Al", "Al", "Al", "Al", "Al", "Al", "Al", "Al", "Al", "Al", "Al", "Al", "Al", "Al", "Al", "Al", "Al", "Al", "Al", "Al", "Al", "Al", "Al", "Al", "Al", "Al", "Al", "Al", "Al", "Al", "Al", "Al", "Al", "Al", "Al", "Al", "Al", "Al", "Al", "Al", "Al", "Al", "Al", "Al", "Al", "Al", "Al", "Al", "Al", "Al", "Al", "Al", "Al", "Al", "Al", "Al", "Al", "Al", "Al", "Al", "Al", "Al", "Al", "Rh"], "cell": [[8.470856, -2.823619, 0.0], [2.823619, 8.470856, 0.0], [0.0, 0.0, 20.58118]], "positions": [[8.38277, 2.914515, 16.667771], [2.617067, 2.891573, 16.619807], [2.656481, 5.715329, 16.675496], [8.402729, -2.751919, 16.404095], [8.276034, 0.1421, 16.628644], [9.782619, 4.342485, 18.605109], [4.107847, 4.292087, 18.567825], [6.92097, 1.509343, 18.622559], [1.226908, 1.495375, 18.578982], [9.749058, 1.495626, 18.653292], [8.35037, -2.744965, 0.037185], [8.325444, 0.074467, 0.038818], [8.353178, 2.922776, 0.026705], [2.688691, 2.889239, 0.029935], [2.721582, 5.713666, 0.018597], [1.276952, 1.471621, 2.048874], [9.775918, 1.47032, 1.95953], [9.804994, 4.322312, 2.031066], [4.144164, 4.278274, 2.042666], [6.940731, 1.502539, 2.038261], [2.703057, 2.872894, 3.957152], [2.722184, 5.668958, 3.920864], [5.600196, 2.87073, 4.232503], [8.365509, 0.118137, 3.971598], [8.436852, 2.885172, 3.918752], [3.391116, 6.47687, 14.26428], [8.659842, -0.7819, 14.111199], [7.654907, 3.039351, 14.157054], [10.011873, 1.535801, 14.487645], [3.761707, 2.497956, 14.23363], [8.062452, 1.108295, 12.235212], [1.891797, 2.243518, 12.172738], [9.755429, 3.302, 12.242083], [3.497045, 4.474555, 12.283584], [5.7479, 2.782242, 12.183682], [10.005377, 1.367399, 10.243719], [3.805776, 2.487102, 10.235977], [3.237967, 6.44157, 10.266061], [8.28694, -0.896152, 10.28904], [7.752115, 3.085042, 10.266544], [3.473599, 4.476216, 8.245231], [8.570723, -2.865216, 8.34164], [8.03581, 1.100249, 8.263849], [1.787124, 2.25248, 8.257448], [9.721266, 3.340219, 8.254043], [8.263709, -0.916508, 6.36857], [7.673668, 3.103472, 6.380708], [9.937038, 1.406057, 6.071583], [3.781979, 2.482222, 6.34115], [3.244962, 6.50536, 6.336509], [2.702181, 0.075096, 16.703919], [8.236975, 5.680358, 16.753629], [5.417911, 0.150337, 16.812136], [5.538788, 2.918038, 16.387422], [5.457986, 5.771678, 16.615336], [4.076598, 1.543305, 18.630811], [6.933528, -1.355088, 18.621967], [4.098217, 7.152558, 18.612301], [6.878824, 4.283204, 18.605208], [4.093995, -1.344984, 18.700744], [5.518922, 2.899398, 0.030307], [5.501847, 5.712475, 0.025827], [2.69826, 0.101706, 0.029846], [8.348228, 5.702815, 0.046181], [5.538003, 0.076803, 0.042402], [6.925329, 4.295158, 2.045357], [4.125035, -1.35435, 1.959722], [4.157485, 1.501052, 2.03666], [6.965334, -1.369554, 2.055169], [4.115619, 7.145981, 2.02897], [8.347927, 5.693936, 3.959708], [5.540272, 0.014292, 3.925611], [-0.049148, 0.051194, 4.227323], [5.544497, 5.758034, 3.967992], [2.785607, 0.055003, 3.916538], [6.01384, 0.951753, 14.238587], [5.482203, 4.692301, 14.196647], [2.132819, 0.2555, 14.151721], [4.168592, -1.479823, 14.509099], [9.49282, 4.933664, 14.318617], [5.25172, 6.729177, 12.248005], [7.461401, 5.042051, 12.281336], [4.110886, 0.503063, 12.258201], [6.349595, -1.230206, 12.485245], [0.146775, -0.077967, 12.225219], [4.383955, -1.449595, 10.293861], [9.426508, 5.31659, 10.297378], [6.077227, 0.772401, 10.286579], [5.474353, 4.778579, 10.267115], [2.112394, 0.248299, 10.260032], [6.298888, -1.180229, 8.261393], [5.757466, 2.776233, 8.339424], [5.226727, 6.754358, 8.268699], [7.447501, 5.081973, 8.267136], [4.081727, 0.498021, 8.250408], [5.450256, 4.733352, 6.375636], [2.024825, 0.280107, 6.379148], [4.296067, -1.4169, 6.066909], [9.432963, 5.305788, 6.334534], [6.069499, 0.851531, 6.335468], [6.582571, -1.262466, 15.201087]]}}], "run_times": ["r²SCAN equation of state in the DFT code (1 atoms): 5 s on 16 vCPUs (AMD EPYC).", "vibrations with the learned potential PET-OMat (108 atoms): 67 s on 16 vCPUs (Intel Xeon).", "search for sites, and vibrations, with the learned potential PET-OMat, 4 runs (88 to 108 atoms): 125 to 248 s each on 16 vCPUs (AMD EPYC, Intel Xeon).", "r²SCAN relaxation, 14 runs (88 to 108 atoms): 35 to 1,435 s each on 16 vCPUs (AMD EPYC, Intel Xeon).", "search for the boundary's structure with the learned potential PET-OMat, 3 runs (88 to 100 atoms): 37 to 52 s each on 16 vCPUs (Intel Xeon)."]}